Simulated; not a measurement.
{"series": "A molecule breaks one of a surface atom's bonds (the etchant: HF; the proton's relay: NH₃; the atom's end groups: F; the atom's bonds to the solid: 3; the kind of bond: one to the solid)", "what_changes": "the surface and its site, and where an atom has unlike bonds the one that breaks", "about": "These values are gathered from the members' own records, and the series may have further members that aren't given here. A pair of members is compared in the methods that have both. The methods disagree on it if two put it in opposite orders, each by more than any stated margin, and it's otherwise too close to tell if one is within that margin. Signs are counted likewise. A percentage is null where the mean size is within the margin. Agreement between methods doesn't show that they're right.", "quantities": [{"quantity": "the barrier from the lowest earlier minimum on the surface to the saddle, in eV", "methods_and_checks": [{"for": ["Ge(100)-(2×1), with one H on each dimer atom; site 1; (*Ge)₂(*GeH)GeF; bond to *Ge (a back bond)", "Ge(100)-(2×1), with one H on each dimer atom; site 1; (*Ge)₂(*GeH)GeF; bond to *GeH (a dimer bond)", "Ge(110), with one H on each top Ge atom; site 1; (*Ge)(*GeH)₂GeF; bond to *Ge (a back bond)", "Ge(110), with one H on each top Ge atom; site 1; (*Ge)(*GeH)₂GeF; bond to *GeH (a chain bond)", "Si(110), with one H on each top Si atom; site 1; (*Si)(*SiH)₂SiF; bond to *Si (a back bond)", "Si(110), with one H on each top Si atom; site 1; (*Si)(*SiH)₂SiF; bond to *SiH (a chain bond)", "amorphous SiO₂ with 1.4 free OH per nm²; site 1; (*O)₃SiF; bond to *O (a back bond)", "amorphous SiO₂ with 1.4 free OH per nm²; site 2; (*O)₃SiF; bond to *O (a back bond)", "amorphous SiO₂ with 4.1 F per nm²; site 1; (*O)₃SiF; bond to *O (a back bond)", "α-cristobalite SiO₂(101) with 4.9 F per nm²; site 1; (*O)₃SiF; bond to *O (a back bond)", "α-cristobalite SiO₂(101) with 4.9 NH₂ per nm²; site 1; (*O)₃SiF; bond to *O (a back bond)", "α-quartz SiO₂(10-10) with 7.6 vicinal silanols per nm²; site 1; (*O)₃SiF; bond to *O (a back bond)", "β-Si₃N₄(0001) with 6.0 F and 6.0 NH per nm²; site 1; (*N)₂(*NH)SiF; bond to *N (a back bond)", "β-Si₃N₄(0001) with 6.0 F and 6.0 NH per nm²; site 1; (*N)₂(*NH)SiF; bond to *NH (a back bond)", "β-Si₃N₄(0001) with 6.0 OH and 6.0 NH per nm²; site 1; (*N)₂(*NH)SiF; bond to *N (a back bond)", "β-Si₃N₄(10-10) with 4.5 NH₂ and 4.5 NH per nm²; site 1; (*N)₃SiF; bond to *N (a back bond)"], "about": "Plane-wave PAW DFT on slabs in VASP 6.6.1, with no zero-point terms. A learned potential proposed the structures, r²SCAN+rVV10 converged them, and any other method is a single point on those. Where 17 saddles from the same search were set against experiments, mostly for small molecules on silicon and metals, r²SCAN+rVV10's energy from the gas was off by 0.38 eV on average (70% of their mean size), and too low in 16. Against seven measured activation energies of eliminations from silanes, halodisilanes and germanes in the gas, r²SCAN+rVV10 with zero-point terms was off by 0.18 eV on average (8%), and missed our mark on the changes between like reactions (0.28 eV off, or about 100% of their mean size). On those molecules ωB97M-V (7%) and CCSD(T) (5%) met our marks. The highest step of one atom's removal didn't predict the measured activation energies of eight whole etches of Si and SiO₂, and missed our mark. Three of those, all by halogens or their atoms, had a stage for which no path to a stable product was found, and the other five were off by 0.8 eV on average (about 80%). These checks, and any counts of repeated searches, are from calculations in our DFT code, another code. The quickest 26 of 28 steps that were searched afresh in both codes had the same sort of outcome, though in one a search found only a part of the path. Their r²SCAN+rVV10 barriers and other energies differed by a mean 0.018 eV (under 2%), and by at most 0.05 eV but for two reaction energies (0.13 and 0.28 eV), whose searches probably found different products. The other 2 weren't compared. RPBE has no dispersion term, so can put a state that dispersion binds, as it does a large adsorbed molecule, far too high. The methods' agreement is therefore also counted without it. A value “on a cluster” is a hybrid's on the slab, corrected to the named method on a cluster that is cut from it, and so isn't independent of that hybrid's."}, {"for": ["Ge(111), with one H on each top Ge atom; site 1; (*Ge)₃GeF; bond to *Ge (a back bond)", "amorphous Si₂N₂O with 1.7 NH₂, 3.4 OH and 3.4 NH per nm²; site 1; (*NH)₂(*O)SiF; bond to *NH (a back bond)", "amorphous Si₂N₂O with 1.7 NH₂, 3.4 OH and 3.4 NH per nm²; site 1; (*NH)₂(*O)SiF; bond to *O (a back bond)", "amorphous Si₂N₂O with 1.7 NH₂, 3.4 OH and 3.4 NH per nm²; site 2; (*N)(*O)₂SiF; bond to *N (a back bond)", "amorphous Si₂N₂O with 1.7 NH₂, 3.4 OH and 3.4 NH per nm²; site 2; (*N)(*O)₂SiF; bond to *O (a back bond)", "amorphous Si₃N₄ with 4.3 F and 4.3 NH per nm²; site 1; (*N)₃SiF; bond to *N (a back bond)", "amorphous Si₃N₄ with 4.3 F and 4.3 NH per nm²; site 2; (*N)₂(*NH)SiF; bond to *N (a back bond)", "amorphous Si₃N₄ with 4.3 F and 4.3 NH per nm²; site 2; (*N)₂(*NH)SiF; bond to *NH (a back bond)", "amorphous Si₃N₄ with 4.3 NH₂ and 4.3 NH per nm²; site 1; (*N)₃SiF; bond to *N (a back bond)", "amorphous Si₃N₄ with 4.3 NH₂ and 4.3 NH per nm²; site 2; (*N)₂(*NH)SiF; bond to *N (a back bond)", "amorphous Si₃N₄ with 4.3 NH₂ and 4.3 NH per nm²; site 2; (*N)₂(*NH)SiF; bond to *NH (a back bond)", "amorphous Si₃N₄ with 4.3 NH₂ and 4.3 NH per nm²; site 3; (*N)₃SiF; bond to *N (a back bond)"], "about": "Plane-wave PAW DFT on slabs in VASP 6.6.1, with no zero-point terms. A learned potential proposed the structures, r²SCAN+rVV10 converged them, and any other method is a single point on those. Where 17 saddles from the same search were set against experiments, mostly for small molecules on silicon and metals, r²SCAN+rVV10's energy from the gas was off by 0.38 eV on average (70% of their mean size), and too low in 16. Against seven measured activation energies of eliminations from silanes, halodisilanes and germanes in the gas, r²SCAN+rVV10 with zero-point terms was off by 0.18 eV on average (8%), and missed our mark on the changes between like reactions (0.28 eV off, or about 100% of their mean size). On those molecules ωB97M-V (7%) and CCSD(T) (5%) met our marks. The highest step of one atom's removal didn't predict the measured activation energies of eight whole etches of Si and SiO₂, and missed our mark. Three of those, all by halogens or their atoms, had a stage for which no path to a stable product was found, and the other five were off by 0.8 eV on average (about 80%). These checks, and any counts of repeated searches, are from calculations in our DFT code, another code. The quickest 26 of 28 steps that were searched afresh in both codes had the same sort of outcome, though in one a search found only a part of the path. Their r²SCAN+rVV10 barriers and other energies differed by a mean 0.018 eV (under 2%), and by at most 0.05 eV but for two reaction energies (0.13 and 0.28 eV), whose searches probably found different products. The other 2 weren't compared. RPBE has no dispersion term, so can put a state that dispersion binds, as it does a large adsorbed molecule, far too high. The methods' agreement is therefore also counted without it."}], "members": [{"member": "Ge(100)-(2×1), with one H on each dimer atom; site 1; (*Ge)₂(*GeH)GeF; bond to *Ge (a back bond)", "note": "Only a later part of the step has a saddle."}, {"member": "Ge(100)-(2×1), with one H on each dimer atom; site 1; (*Ge)₂(*GeH)GeF; bond to *GeH (a dimer bond)", "r²SCAN+rVV10": 0.84, "HSE06-D3(BJ)": 0.9, "rev-vdW-DF2": 0.79, "RPBE": 0.85, "ωB97M-V on a cluster": 0.9}, {"member": "Ge(110), with one H on each top Ge atom; site 1; (*Ge)(*GeH)₂GeF; bond to *Ge (a back bond)", "note": "Only a later part of the step has a saddle."}, {"member": "Ge(110), with one H on each top Ge atom; site 1; (*Ge)(*GeH)₂GeF; bond to *GeH (a chain bond)", "r²SCAN+rVV10": 2.14, "HSE06-D3(BJ)": 2.4, "rev-vdW-DF2": 2.07, "RPBE": 2.47, "ωB97M-V on a cluster": 2.46}, {"member": "Ge(111), with one H on each top Ge atom; site 1; (*Ge)₃GeF; bond to *Ge (a back bond)", "note": "No path was found."}, {"member": "Si(110), with one H on each top Si atom; site 1; (*Si)(*SiH)₂SiF; bond to *Si (a back bond)", "note": "Its own record lists a doubt. Its saddle is very loose, or another motion's.", "r²SCAN+rVV10": 1.13, "CCSD(T) on a cluster": 1.26, "HSE06-D3(BJ)": 1.25, "rev-vdW-DF2": 1.16, "RPBE": 1.6, "ωB97M-V on a cluster": 1.19}, {"member": "Si(110), with one H on each top Si atom; site 1; (*Si)(*SiH)₂SiF; bond to *SiH (a chain bond)", "r²SCAN+rVV10": 1.31, "CCSD(T) on a cluster": 1.6, "HSE06-D3(BJ)": 1.5, "rev-vdW-DF2": 1.35, "RPBE": 1.81, "ωB97M-V on a cluster": 1.49}, {"member": "amorphous SiO₂ with 1.4 free OH per nm²; site 1; (*O)₃SiF; bond to *O (a back bond)", "note": "Only a later part of the step has a saddle."}, {"member": "amorphous SiO₂ with 1.4 free OH per nm²; site 2; (*O)₃SiF; bond to *O (a back bond)", "note": "Only a later part of the step has a saddle."}, {"member": "amorphous SiO₂ with 4.1 F per nm²; site 1; (*O)₃SiF; bond to *O (a back bond)", "note": "Its own record lists a doubt.", "r²SCAN+rVV10": 0.46, "CCSD(T) on a cluster": 0.43, "HSE06-D3(BJ)": 0.41, "rev-vdW-DF2": 0.41, "RPBE": 0.15, "ωB97M-V on a cluster": 0.39}, {"member": "amorphous Si₂N₂O with 1.7 NH₂, 3.4 OH and 3.4 NH per nm²; site 1; (*NH)₂(*O)SiF; bond to *NH (a back bond)", "note": "Its own record lists a doubt. In its adsorbed complex a proton is shared or has passed to a base.", "r²SCAN+rVV10": 0.68, "HSE06-D3(BJ)": 0.72, "rev-vdW-DF2": 0.69, "RPBE": 0.79}, {"member": "amorphous Si₂N₂O with 1.7 NH₂, 3.4 OH and 3.4 NH per nm²; site 1; (*NH)₂(*O)SiF; bond to *O (a back bond)", "note": "Its own record lists a doubt. In its adsorbed complex a proton is shared or has passed to a base.", "r²SCAN+rVV10": 1.12, "HSE06-D3(BJ)": 1.29, "rev-vdW-DF2": 1.15, "RPBE": 1.49}, {"member": "amorphous Si₂N₂O with 1.7 NH₂, 3.4 OH and 3.4 NH per nm²; site 2; (*N)(*O)₂SiF; bond to *N (a back bond)", "note": "Its own record lists a doubt. It counts from an adsorbed form off the path, in which one gas lies 6.1 Å from the nearest of the surface's reacting atoms, and 0.55 eV of it in r²SCAN+rVV10 is only the rise from there to the path's start. In its adsorbed complex a proton is shared or has passed to a base. Its path passes a lower adduct in which the bond stays as a dative one (intermediate 3, 0.31 eV below the product in r²SCAN+rVV10 with the relay still bound, and perhaps far less without it), and like steps that are written as additions stop at that adduct.", "r²SCAN+rVV10": 1.11, "HSE06-D3(BJ)": 1.24, "rev-vdW-DF2": 1.18, "RPBE": 1.4}, {"member": "amorphous Si₂N₂O with 1.7 NH₂, 3.4 OH and 3.4 NH per nm²; site 2; (*N)(*O)₂SiF; bond to *O (a back bond)", "note": "Only a later part of the step has a saddle. In its adsorbed complex a proton is shared or has passed to a base."}, {"member": "amorphous Si₃N₄ with 4.3 F and 4.3 NH per nm²; site 1; (*N)₃SiF; bond to *N (a back bond)", "note": "Only a later part of the step has a saddle."}, {"member": "amorphous Si₃N₄ with 4.3 F and 4.3 NH per nm²; site 2; (*N)₂(*NH)SiF; bond to *N (a back bond)", "note": "Its own record lists a doubt.", "r²SCAN+rVV10": 0.36, "HSE06-D3(BJ)": 0.47, "rev-vdW-DF2": 0.46, "RPBE": 0.74}, {"member": "amorphous Si₃N₄ with 4.3 F and 4.3 NH per nm²; site 2; (*N)₂(*NH)SiF; bond to *NH (a back bond)", "note": "Its own record lists a doubt. The bond may stay as a dative one, so this is an addition across it.", "r²SCAN+rVV10": 0.5, "HSE06-D3(BJ)": 0.61, "rev-vdW-DF2": 0.51, "RPBE": 0.64}, {"member": "amorphous Si₃N₄ with 4.3 NH₂ and 4.3 NH per nm²; site 1; (*N)₃SiF; bond to *N (a back bond)", "note": "Other bonds changed too, so its value isn't this step's."}, {"member": "amorphous Si₃N₄ with 4.3 NH₂ and 4.3 NH per nm²; site 2; (*N)₂(*NH)SiF; bond to *N (a back bond)", "note": "Only a part of the step has a saddle."}, {"member": "amorphous Si₃N₄ with 4.3 NH₂ and 4.3 NH per nm²; site 2; (*N)₂(*NH)SiF; bond to *NH (a back bond)", "note": "Only a later part of the step has a saddle. In its adsorbed complex a proton is shared or has passed to a base. Its path starts after some of the surface's atoms have changed their bonds, whose barrier wasn't calculated."}, {"member": "amorphous Si₃N₄ with 4.3 NH₂ and 4.3 NH per nm²; site 3; (*N)₃SiF; bond to *N (a back bond)", "note": "Its own record lists a doubt.", "r²SCAN+rVV10": 2.11, "HSE06-D3(BJ)": 2.27, "rev-vdW-DF2": 2.23, "RPBE": 2.45}, {"member": "α-cristobalite SiO₂(101) with 4.9 F per nm²; site 1; (*O)₃SiF; bond to *O (a back bond)", "note": "Only a later part of the step has a saddle."}, {"member": "α-cristobalite SiO₂(101) with 4.9 NH₂ per nm²; site 1; (*O)₃SiF; bond to *O (a back bond)", "note": "Its own record lists a doubt.", "r²SCAN+rVV10": 0.81, "CCSD(T) on a cluster": 0.9, "HSE06-D3(BJ)": 0.95, "rev-vdW-DF2": 0.9, "RPBE": 1.19, "ωB97M-V on a cluster": 0.84}, {"member": "α-quartz SiO₂(10-10) with 7.6 vicinal silanols per nm²; site 1; (*O)₃SiF; bond to *O (a back bond)", "note": "Its own record lists a doubt. In its adsorbed complex a proton is shared or has passed to a base.", "r²SCAN+rVV10": 1.75, "CCSD(T) on a cluster": 1.88, "HSE06-D3(BJ)": 1.95, "rev-vdW-DF2": 1.89, "RPBE": 2.18, "ωB97M-V on a cluster": 1.86}, {"member": "β-Si₃N₄(0001) with 6.0 F and 6.0 NH per nm²; site 1; (*N)₂(*NH)SiF; bond to *N (a back bond)", "note": "Its own record lists a doubt.", "r²SCAN+rVV10": 1.22, "CCSD(T) on a cluster": 1.28, "HSE06-D3(BJ)": 1.31, "rev-vdW-DF2": 1.18, "RPBE": 1.39, "ωB97M-V on a cluster": 1.22}, {"member": "β-Si₃N₄(0001) with 6.0 F and 6.0 NH per nm²; site 1; (*N)₂(*NH)SiF; bond to *NH (a back bond)", "note": "Its own record lists a doubt. The bond may stay as a dative one, so this is an addition across it.", "r²SCAN+rVV10": 1.16, "CCSD(T) on a cluster": 1.3, "HSE06-D3(BJ)": 1.25, "rev-vdW-DF2": 1.19, "RPBE": 1.63, "ωB97M-V on a cluster": 1.26}, {"member": "β-Si₃N₄(0001) with 6.0 OH and 6.0 NH per nm²; site 1; (*N)₂(*NH)SiF; bond to *N (a back bond)", "note": "Its own record lists a doubt. In its adsorbed complex a proton is shared or has passed to a base.", "r²SCAN+rVV10": 1.15, "CCSD(T) on a cluster": 1.16, "HSE06-D3(BJ)": 1.22, "rev-vdW-DF2": 1.12, "RPBE": 1.32, "ωB97M-V on a cluster": 1.13}, {"member": "β-Si₃N₄(10-10) with 4.5 NH₂ and 4.5 NH per nm²; site 1; (*N)₃SiF; bond to *N (a back bond)", "r²SCAN+rVV10": 1.19, "CCSD(T) on a cluster": 1.3, "HSE06-D3(BJ)": 1.33, "rev-vdW-DF2": 1.21, "RPBE": 1.47, "ωB97M-V on a cluster": 1.27}], "agreement": {"margin": 0.03, "all methods but RPBE and ωB97M-V on a cluster and CCSD(T) on a cluster": {"on_each_member's_sign": {"agree": 17, "disagree": 0}, "on_each_pair's_order": {"agree": 116, "disagree": 4, "too_close_to_tell": 16}}, "all methods": {"on_each_member's_sign": {"agree": 17, "disagree": 0}, "on_each_pair's_order": {"agree": 113, "disagree": 12, "too_close_to_tell": 11}}, "HSE06-D3(BJ) against r²SCAN+rVV10": {"on_each_member's_sign": {"agree": 17, "disagree": 0}, "on_each_pair's_order": {"agree": 120, "disagree": 2, "too_close_to_tell": 14}, "mean_difference": 0.119, "mean_absolute_difference_as_percent_of_the_mean_size": 11.2, "mean_absolute_difference_in_changes_between_members_as_percent_of_their_mean_size": 13.7}, "rev-vdW-DF2 against r²SCAN+rVV10": {"on_each_member's_sign": {"agree": 17, "disagree": 0}, "on_each_pair's_order": {"agree": 117, "disagree": 2, "too_close_to_tell": 17}, "mean_difference": 0.0265, "mean_absolute_difference_as_percent_of_the_mean_size": 4.9, "mean_absolute_difference_in_changes_between_members_as_percent_of_their_mean_size": 12.6}, "RPBE against r²SCAN+rVV10": {"on_each_member's_sign": {"agree": 17, "disagree": 0}, "on_each_pair's_order": {"agree": 116, "disagree": 7, "too_close_to_tell": 13}, "mean_difference": 0.266, "mean_absolute_difference_as_percent_of_the_mean_size": 27.0, "mean_absolute_difference_in_changes_between_members_as_percent_of_their_mean_size": 38.2}, "ωB97M-V on a cluster against r²SCAN+rVV10": {"on_each_member's_sign": {"agree": 11, "disagree": 0}, "on_each_pair's_order": {"agree": 47, "disagree": 1, "too_close_to_tell": 7}, "mean_difference": 0.0773, "mean_absolute_difference_as_percent_of_the_mean_size": 7.8, "mean_absolute_difference_in_changes_between_members_as_percent_of_their_mean_size": 23.5}, "CCSD(T) on a cluster against r²SCAN+rVV10": {"on_each_member's_sign": {"agree": 9, "disagree": 0}, "on_each_pair's_order": {"agree": 29, "disagree": 0, "too_close_to_tell": 7}, "mean_difference": 0.103, "mean_absolute_difference_as_percent_of_the_mean_size": 9.7, "mean_absolute_difference_in_changes_between_members_as_percent_of_their_mean_size": 26.9}}}, {"quantity": "the largest rise on the whole way from the reactants to the products, any desorption included, in eV", "methods_and_checks": [{"for": ["Ge(100)-(2×1), with one H on each dimer atom; site 1; (*Ge)₂(*GeH)GeF; bond to *Ge (a back bond)", "Ge(100)-(2×1), with one H on each dimer atom; site 1; (*Ge)₂(*GeH)GeF; bond to *GeH (a dimer bond)", "Ge(110), with one H on each top Ge atom; site 1; (*Ge)(*GeH)₂GeF; bond to *Ge (a back bond)", "Ge(110), with one H on each top Ge atom; site 1; (*Ge)(*GeH)₂GeF; bond to *GeH (a chain bond)", "Si(110), with one H on each top Si atom; site 1; (*Si)(*SiH)₂SiF; bond to *Si (a back bond)", "Si(110), with one H on each top Si atom; site 1; (*Si)(*SiH)₂SiF; bond to *SiH (a chain bond)", "amorphous SiO₂ with 1.4 free OH per nm²; site 1; (*O)₃SiF; bond to *O (a back bond)", "amorphous SiO₂ with 1.4 free OH per nm²; site 2; (*O)₃SiF; bond to *O (a back bond)", "amorphous SiO₂ with 4.1 F per nm²; site 1; (*O)₃SiF; bond to *O (a back bond)", "α-cristobalite SiO₂(101) with 4.9 F per nm²; site 1; (*O)₃SiF; bond to *O (a back bond)", "α-cristobalite SiO₂(101) with 4.9 NH₂ per nm²; site 1; (*O)₃SiF; bond to *O (a back bond)", "α-quartz SiO₂(10-10) with 7.6 vicinal silanols per nm²; site 1; (*O)₃SiF; bond to *O (a back bond)", "β-Si₃N₄(0001) with 6.0 F and 6.0 NH per nm²; site 1; (*N)₂(*NH)SiF; bond to *N (a back bond)", "β-Si₃N₄(0001) with 6.0 F and 6.0 NH per nm²; site 1; (*N)₂(*NH)SiF; bond to *NH (a back bond)", "β-Si₃N₄(0001) with 6.0 OH and 6.0 NH per nm²; site 1; (*N)₂(*NH)SiF; bond to *N (a back bond)", "β-Si₃N₄(10-10) with 4.5 NH₂ and 4.5 NH per nm²; site 1; (*N)₃SiF; bond to *N (a back bond)"], "about": "Plane-wave PAW DFT on slabs in VASP 6.6.1, with no zero-point terms. A learned potential proposed the structures, r²SCAN+rVV10 converged them, and any other method is a single point on those. Where 17 saddles from the same search were set against experiments, mostly for small molecules on silicon and metals, r²SCAN+rVV10's energy from the gas was off by 0.38 eV on average (70% of their mean size), and too low in 16. Against seven measured activation energies of eliminations from silanes, halodisilanes and germanes in the gas, r²SCAN+rVV10 with zero-point terms was off by 0.18 eV on average (8%), and missed our mark on the changes between like reactions (0.28 eV off, or about 100% of their mean size). On those molecules ωB97M-V (7%) and CCSD(T) (5%) met our marks. The highest step of one atom's removal didn't predict the measured activation energies of eight whole etches of Si and SiO₂, and missed our mark. Three of those, all by halogens or their atoms, had a stage for which no path to a stable product was found, and the other five were off by 0.8 eV on average (about 80%). These checks, and any counts of repeated searches, are from calculations in our DFT code, another code. The quickest 26 of 28 steps that were searched afresh in both codes had the same sort of outcome, though in one a search found only a part of the path. Their r²SCAN+rVV10 barriers and other energies differed by a mean 0.018 eV (under 2%), and by at most 0.05 eV but for two reaction energies (0.13 and 0.28 eV), whose searches probably found different products. The other 2 weren't compared. RPBE has no dispersion term, so can put a state that dispersion binds, as it does a large adsorbed molecule, far too high. The methods' agreement is therefore also counted without it. A value “on a cluster” is a hybrid's on the slab, corrected to the named method on a cluster that is cut from it, and so isn't independent of that hybrid's."}, {"for": ["Ge(111), with one H on each top Ge atom; site 1; (*Ge)₃GeF; bond to *Ge (a back bond)", "amorphous Si₂N₂O with 1.7 NH₂, 3.4 OH and 3.4 NH per nm²; site 1; (*NH)₂(*O)SiF; bond to *NH (a back bond)", "amorphous Si₂N₂O with 1.7 NH₂, 3.4 OH and 3.4 NH per nm²; site 1; (*NH)₂(*O)SiF; bond to *O (a back bond)", "amorphous Si₂N₂O with 1.7 NH₂, 3.4 OH and 3.4 NH per nm²; site 2; (*N)(*O)₂SiF; bond to *N (a back bond)", "amorphous Si₂N₂O with 1.7 NH₂, 3.4 OH and 3.4 NH per nm²; site 2; (*N)(*O)₂SiF; bond to *O (a back bond)", "amorphous Si₃N₄ with 4.3 F and 4.3 NH per nm²; site 1; (*N)₃SiF; bond to *N (a back bond)", "amorphous Si₃N₄ with 4.3 F and 4.3 NH per nm²; site 2; (*N)₂(*NH)SiF; bond to *N (a back bond)", "amorphous Si₃N₄ with 4.3 F and 4.3 NH per nm²; site 2; (*N)₂(*NH)SiF; bond to *NH (a back bond)", "amorphous Si₃N₄ with 4.3 NH₂ and 4.3 NH per nm²; site 1; (*N)₃SiF; bond to *N (a back bond)", "amorphous Si₃N₄ with 4.3 NH₂ and 4.3 NH per nm²; site 2; (*N)₂(*NH)SiF; bond to *N (a back bond)", "amorphous Si₃N₄ with 4.3 NH₂ and 4.3 NH per nm²; site 2; (*N)₂(*NH)SiF; bond to *NH (a back bond)", "amorphous Si₃N₄ with 4.3 NH₂ and 4.3 NH per nm²; site 3; (*N)₃SiF; bond to *N (a back bond)"], "about": "Plane-wave PAW DFT on slabs in VASP 6.6.1, with no zero-point terms. A learned potential proposed the structures, r²SCAN+rVV10 converged them, and any other method is a single point on those. Where 17 saddles from the same search were set against experiments, mostly for small molecules on silicon and metals, r²SCAN+rVV10's energy from the gas was off by 0.38 eV on average (70% of their mean size), and too low in 16. Against seven measured activation energies of eliminations from silanes, halodisilanes and germanes in the gas, r²SCAN+rVV10 with zero-point terms was off by 0.18 eV on average (8%), and missed our mark on the changes between like reactions (0.28 eV off, or about 100% of their mean size). On those molecules ωB97M-V (7%) and CCSD(T) (5%) met our marks. The highest step of one atom's removal didn't predict the measured activation energies of eight whole etches of Si and SiO₂, and missed our mark. Three of those, all by halogens or their atoms, had a stage for which no path to a stable product was found, and the other five were off by 0.8 eV on average (about 80%). These checks, and any counts of repeated searches, are from calculations in our DFT code, another code. The quickest 26 of 28 steps that were searched afresh in both codes had the same sort of outcome, though in one a search found only a part of the path. Their r²SCAN+rVV10 barriers and other energies differed by a mean 0.018 eV (under 2%), and by at most 0.05 eV but for two reaction energies (0.13 and 0.28 eV), whose searches probably found different products. The other 2 weren't compared. RPBE has no dispersion term, so can put a state that dispersion binds, as it does a large adsorbed molecule, far too high. The methods' agreement is therefore also counted without it."}], "members": [{"member": "Ge(100)-(2×1), with one H on each dimer atom; site 1; (*Ge)₂(*GeH)GeF; bond to *Ge (a back bond)", "note": "Only a later part of the step has a saddle."}, {"member": "Ge(100)-(2×1), with one H on each dimer atom; site 1; (*Ge)₂(*GeH)GeF; bond to *GeH (a dimer bond)", "r²SCAN+rVV10": 0.84, "HSE06-D3(BJ)": 0.9, "rev-vdW-DF2": 0.79, "RPBE": 0.85, "ωB97M-V on a cluster": 0.9}, {"member": "Ge(110), with one H on each top Ge atom; site 1; (*Ge)(*GeH)₂GeF; bond to *Ge (a back bond)", "note": "Only a later part of the step has a saddle."}, {"member": "Ge(110), with one H on each top Ge atom; site 1; (*Ge)(*GeH)₂GeF; bond to *GeH (a chain bond)", "r²SCAN+rVV10": 2.14, "HSE06-D3(BJ)": 2.4, "rev-vdW-DF2": 2.07, "RPBE": 2.47, "ωB97M-V on a cluster": 2.46}, {"member": "Ge(111), with one H on each top Ge atom; site 1; (*Ge)₃GeF; bond to *Ge (a back bond)", "note": "No path was found."}, {"member": "Si(110), with one H on each top Si atom; site 1; (*Si)(*SiH)₂SiF; bond to *Si (a back bond)", "note": "Its own record lists a doubt. Its saddle is very loose, or another motion's.", "r²SCAN+rVV10": 1.13, "CCSD(T) on a cluster": 1.26, "HSE06-D3(BJ)": 1.25, "rev-vdW-DF2": 1.16, "RPBE": 1.6, "ωB97M-V on a cluster": 1.19}, {"member": "Si(110), with one H on each top Si atom; site 1; (*Si)(*SiH)₂SiF; bond to *SiH (a chain bond)", "r²SCAN+rVV10": 1.31, "CCSD(T) on a cluster": 1.6, "HSE06-D3(BJ)": 1.5, "rev-vdW-DF2": 1.35, "RPBE": 1.81, "ωB97M-V on a cluster": 1.49}, {"member": "amorphous SiO₂ with 1.4 free OH per nm²; site 1; (*O)₃SiF; bond to *O (a back bond)", "note": "Only a later part of the step has a saddle."}, {"member": "amorphous SiO₂ with 1.4 free OH per nm²; site 2; (*O)₃SiF; bond to *O (a back bond)", "note": "Only a later part of the step has a saddle."}, {"member": "amorphous SiO₂ with 4.1 F per nm²; site 1; (*O)₃SiF; bond to *O (a back bond)", "note": "Its own record lists a doubt. It includes the relay's own desorption.", "r²SCAN+rVV10": 0.84, "CCSD(T) on a cluster": 0.75, "HSE06-D3(BJ)": 0.84, "rev-vdW-DF2": 0.83, "RPBE": 0.37, "ωB97M-V on a cluster": 0.76}, {"member": "amorphous Si₂N₂O with 1.7 NH₂, 3.4 OH and 3.4 NH per nm²; site 1; (*NH)₂(*O)SiF; bond to *NH (a back bond)", "note": "Its own record lists a doubt. In its adsorbed complex a proton is shared or has passed to a base.", "r²SCAN+rVV10": 0.68, "HSE06-D3(BJ)": 0.72, "rev-vdW-DF2": 0.69, "RPBE": 0.79}, {"member": "amorphous Si₂N₂O with 1.7 NH₂, 3.4 OH and 3.4 NH per nm²; site 1; (*NH)₂(*O)SiF; bond to *O (a back bond)", "note": "Its own record lists a doubt. In its adsorbed complex a proton is shared or has passed to a base.", "r²SCAN+rVV10": 1.12, "HSE06-D3(BJ)": 1.29, "rev-vdW-DF2": 1.15, "RPBE": 1.49}, {"member": "amorphous Si₂N₂O with 1.7 NH₂, 3.4 OH and 3.4 NH per nm²; site 2; (*N)(*O)₂SiF; bond to *N (a back bond)", "note": "Its own record lists a doubt. It counts from an adsorbed form off the path, in which one gas lies 6.1 Å from the nearest of the surface's reacting atoms, and 0.55 eV of it in r²SCAN+rVV10 is only the rise from there to the path's start. In its adsorbed complex a proton is shared or has passed to a base. Its path passes a lower adduct in which the bond stays as a dative one (intermediate 3, 0.31 eV below the product in r²SCAN+rVV10 with the relay still bound, and perhaps far less without it), and like steps that are written as additions stop at that adduct.", "r²SCAN+rVV10": 1.11, "HSE06-D3(BJ)": 1.24, "rev-vdW-DF2": 1.18, "RPBE": 1.4}, {"member": "amorphous Si₂N₂O with 1.7 NH₂, 3.4 OH and 3.4 NH per nm²; site 2; (*N)(*O)₂SiF; bond to *O (a back bond)", "note": "Only a later part of the step has a saddle. In its adsorbed complex a proton is shared or has passed to a base."}, {"member": "amorphous Si₃N₄ with 4.3 F and 4.3 NH per nm²; site 1; (*N)₃SiF; bond to *N (a back bond)", "note": "Only a later part of the step has a saddle."}, {"member": "amorphous Si₃N₄ with 4.3 F and 4.3 NH per nm²; site 2; (*N)₂(*NH)SiF; bond to *N (a back bond)", "note": "Its own record lists a doubt. It includes the relay's own desorption.", "r²SCAN+rVV10": 0.5, "HSE06-D3(BJ)": 0.49, "rev-vdW-DF2": 0.47, "RPBE": 0.74}, {"member": "amorphous Si₃N₄ with 4.3 F and 4.3 NH per nm²; site 2; (*N)₂(*NH)SiF; bond to *NH (a back bond)", "note": "Other bonds changed too, so its value isn't this step's. The bond may stay as a dative one, so this is an addition across it."}, {"member": "amorphous Si₃N₄ with 4.3 NH₂ and 4.3 NH per nm²; site 1; (*N)₃SiF; bond to *N (a back bond)", "note": "Other bonds changed too, so its value isn't this step's."}, {"member": "amorphous Si₃N₄ with 4.3 NH₂ and 4.3 NH per nm²; site 2; (*N)₂(*NH)SiF; bond to *N (a back bond)", "note": "Only a part of the step has a saddle."}, {"member": "amorphous Si₃N₄ with 4.3 NH₂ and 4.3 NH per nm²; site 2; (*N)₂(*NH)SiF; bond to *NH (a back bond)", "note": "Only a later part of the step has a saddle. In its adsorbed complex a proton is shared or has passed to a base. Its path starts after some of the surface's atoms have changed their bonds, whose barrier wasn't calculated."}, {"member": "amorphous Si₃N₄ with 4.3 NH₂ and 4.3 NH per nm²; site 3; (*N)₃SiF; bond to *N (a back bond)", "note": "Its own record lists a doubt.", "r²SCAN+rVV10": 2.11, "HSE06-D3(BJ)": 2.27, "rev-vdW-DF2": 2.23, "RPBE": 2.45}, {"member": "α-cristobalite SiO₂(101) with 4.9 F per nm²; site 1; (*O)₃SiF; bond to *O (a back bond)", "note": "Only a later part of the step has a saddle."}, {"member": "α-cristobalite SiO₂(101) with 4.9 NH₂ per nm²; site 1; (*O)₃SiF; bond to *O (a back bond)", "note": "Its own record lists a doubt. It includes the relay's own desorption. In r²SCAN+rVV10 its surface after the step lies 0.49 eV above the lowest product found, so a better way to the gas may need up to that much less.", "r²SCAN+rVV10": 1.25, "CCSD(T) on a cluster": 1.17, "HSE06-D3(BJ)": 1.32, "rev-vdW-DF2": 1.29, "RPBE": 1.19, "ωB97M-V on a cluster": 1.18}, {"member": "α-quartz SiO₂(10-10) with 7.6 vicinal silanols per nm²; site 1; (*O)₃SiF; bond to *O (a back bond)", "note": "Its own record lists a doubt. In its adsorbed complex a proton is shared or has passed to a base. It includes the relay's own desorption. In r²SCAN+rVV10 its surface after the step lies 0.44 eV above the lowest product found, so a better way to the gas may need up to that much less.", "r²SCAN+rVV10": 2.12, "CCSD(T) on a cluster": 2.03, "HSE06-D3(BJ)": 2.21, "rev-vdW-DF2": 2.26, "RPBE": 2.18, "ωB97M-V on a cluster": 2.08}, {"member": "β-Si₃N₄(0001) with 6.0 F and 6.0 NH per nm²; site 1; (*N)₂(*NH)SiF; bond to *N (a back bond)", "note": "Its own record lists a doubt. It includes the relay's own desorption. In r²SCAN+rVV10 its surface after the step lies 0.35 eV above the lowest product found, so a better way to the gas may need up to that much less.", "r²SCAN+rVV10": 1.28, "CCSD(T) on a cluster": 1.28, "HSE06-D3(BJ)": 1.33, "rev-vdW-DF2": 1.39, "RPBE": 1.39, "ωB97M-V on a cluster": 1.22}, {"member": "β-Si₃N₄(0001) with 6.0 F and 6.0 NH per nm²; site 1; (*N)₂(*NH)SiF; bond to *NH (a back bond)", "note": "Its own record lists a doubt. The bond may stay as a dative one, so this is an addition across it. It includes the relay's own desorption.", "r²SCAN+rVV10": 1.43, "CCSD(T) on a cluster": 1.35, "HSE06-D3(BJ)": 1.46, "rev-vdW-DF2": 1.41, "RPBE": 1.63, "ωB97M-V on a cluster": 1.35}, {"member": "β-Si₃N₄(0001) with 6.0 OH and 6.0 NH per nm²; site 1; (*N)₂(*NH)SiF; bond to *N (a back bond)", "note": "Its own record lists a doubt. In its adsorbed complex a proton is shared or has passed to a base. It includes the relay's own desorption. In r²SCAN+rVV10 its surface after the step lies 0.16 eV above the lowest product found, so a better way to the gas may need up to that much less.", "r²SCAN+rVV10": 1.39, "CCSD(T) on a cluster": 1.22, "HSE06-D3(BJ)": 1.43, "rev-vdW-DF2": 1.53, "RPBE": 1.48, "ωB97M-V on a cluster": 1.26}, {"member": "β-Si₃N₄(10-10) with 4.5 NH₂ and 4.5 NH per nm²; site 1; (*N)₃SiF; bond to *N (a back bond)", "r²SCAN+rVV10": 1.19, "CCSD(T) on a cluster": 1.3, "HSE06-D3(BJ)": 1.33, "rev-vdW-DF2": 1.21, "RPBE": 1.47, "ωB97M-V on a cluster": 1.27}], "agreement": {"margin": 0.03, "all methods but RPBE and ωB97M-V on a cluster and CCSD(T) on a cluster": {"on_each_member's_sign": {"agree": 16, "disagree": 0}, "on_each_pair's_order": {"agree": 103, "disagree": 7, "too_close_to_tell": 10}}, "all methods": {"on_each_member's_sign": {"agree": 16, "disagree": 0}, "on_each_pair's_order": {"agree": 89, "disagree": 21, "too_close_to_tell": 10}}, "HSE06-D3(BJ) against r²SCAN+rVV10": {"on_each_member's_sign": {"agree": 16, "disagree": 0}, "on_each_pair's_order": {"agree": 105, "disagree": 2, "too_close_to_tell": 13}, "mean_difference": 0.0963, "mean_absolute_difference_as_percent_of_the_mean_size": 7.6, "mean_absolute_difference_in_changes_between_members_as_percent_of_their_mean_size": 15.8}, "rev-vdW-DF2 against r²SCAN+rVV10": {"on_each_member's_sign": {"agree": 16, "disagree": 0}, "on_each_pair's_order": {"agree": 108, "disagree": 1, "too_close_to_tell": 11}, "mean_difference": 0.0356, "mean_absolute_difference_as_percent_of_the_mean_size": 4.5, "mean_absolute_difference_in_changes_between_members_as_percent_of_their_mean_size": 14.0}, "RPBE against r²SCAN+rVV10": {"on_each_member's_sign": {"agree": 16, "disagree": 0}, "on_each_pair's_order": {"agree": 93, "disagree": 13, "too_close_to_tell": 14}, "mean_difference": 0.179, "mean_absolute_difference_as_percent_of_the_mean_size": 19.2, "mean_absolute_difference_in_changes_between_members_as_percent_of_their_mean_size": 47.0}, "ωB97M-V on a cluster against r²SCAN+rVV10": {"on_each_member's_sign": {"agree": 11, "disagree": 0}, "on_each_pair's_order": {"agree": 44, "disagree": 4, "too_close_to_tell": 7}, "mean_difference": 0.0218, "mean_absolute_difference_as_percent_of_the_mean_size": 7.8, "mean_absolute_difference_in_changes_between_members_as_percent_of_their_mean_size": 32.0}, "CCSD(T) on a cluster against r²SCAN+rVV10": {"on_each_member's_sign": {"agree": 9, "disagree": 0}, "on_each_pair's_order": {"agree": 25, "disagree": 7, "too_close_to_tell": 4}, "mean_difference": 0.00222, "mean_absolute_difference_as_percent_of_the_mean_size": 8.7, "mean_absolute_difference_in_changes_between_members_as_percent_of_their_mean_size": 46.0}}}, {"quantity": "the saddle's energy from the gas, in eV", "methods_and_checks": [{"for": ["Ge(100)-(2×1), with one H on each dimer atom; site 1; (*Ge)₂(*GeH)GeF; bond to *Ge (a back bond)", "Ge(100)-(2×1), with one H on each dimer atom; site 1; (*Ge)₂(*GeH)GeF; bond to *GeH (a dimer bond)", "Ge(110), with one H on each top Ge atom; site 1; (*Ge)(*GeH)₂GeF; bond to *Ge (a back bond)", "Ge(110), with one H on each top Ge atom; site 1; (*Ge)(*GeH)₂GeF; bond to *GeH (a chain bond)", "Si(110), with one H on each top Si atom; site 1; (*Si)(*SiH)₂SiF; bond to *Si (a back bond)", "Si(110), with one H on each top Si atom; site 1; (*Si)(*SiH)₂SiF; bond to *SiH (a chain bond)", "amorphous SiO₂ with 1.4 free OH per nm²; site 1; (*O)₃SiF; bond to *O (a back bond)", "amorphous SiO₂ with 1.4 free OH per nm²; site 2; (*O)₃SiF; bond to *O (a back bond)", "amorphous SiO₂ with 4.1 F per nm²; site 1; (*O)₃SiF; bond to *O (a back bond)", "α-cristobalite SiO₂(101) with 4.9 F per nm²; site 1; (*O)₃SiF; bond to *O (a back bond)", "α-cristobalite SiO₂(101) with 4.9 NH₂ per nm²; site 1; (*O)₃SiF; bond to *O (a back bond)", "α-quartz SiO₂(10-10) with 7.6 vicinal silanols per nm²; site 1; (*O)₃SiF; bond to *O (a back bond)", "β-Si₃N₄(0001) with 6.0 F and 6.0 NH per nm²; site 1; (*N)₂(*NH)SiF; bond to *N (a back bond)", "β-Si₃N₄(0001) with 6.0 F and 6.0 NH per nm²; site 1; (*N)₂(*NH)SiF; bond to *NH (a back bond)", "β-Si₃N₄(0001) with 6.0 OH and 6.0 NH per nm²; site 1; (*N)₂(*NH)SiF; bond to *N (a back bond)", "β-Si₃N₄(10-10) with 4.5 NH₂ and 4.5 NH per nm²; site 1; (*N)₃SiF; bond to *N (a back bond)"], "about": "Plane-wave PAW DFT on slabs in VASP 6.6.1, with no zero-point terms. A learned potential proposed the structures, r²SCAN+rVV10 converged them, and any other method is a single point on those. Where 17 saddles from the same search were set against experiments, mostly for small molecules on silicon and metals, r²SCAN+rVV10's energy from the gas was off by 0.38 eV on average (70% of their mean size), and too low in 16. Against seven measured activation energies of eliminations from silanes, halodisilanes and germanes in the gas, r²SCAN+rVV10 with zero-point terms was off by 0.18 eV on average (8%), and missed our mark on the changes between like reactions (0.28 eV off, or about 100% of their mean size). On those molecules ωB97M-V (7%) and CCSD(T) (5%) met our marks. The highest step of one atom's removal didn't predict the measured activation energies of eight whole etches of Si and SiO₂, and missed our mark. Three of those, all by halogens or their atoms, had a stage for which no path to a stable product was found, and the other five were off by 0.8 eV on average (about 80%). These checks, and any counts of repeated searches, are from calculations in our DFT code, another code. The quickest 26 of 28 steps that were searched afresh in both codes had the same sort of outcome, though in one a search found only a part of the path. Their r²SCAN+rVV10 barriers and other energies differed by a mean 0.018 eV (under 2%), and by at most 0.05 eV but for two reaction energies (0.13 and 0.28 eV), whose searches probably found different products. The other 2 weren't compared. RPBE has no dispersion term, so can put a state that dispersion binds, as it does a large adsorbed molecule, far too high. The methods' agreement is therefore also counted without it. A value “on a cluster” is a hybrid's on the slab, corrected to the named method on a cluster that is cut from it, and so isn't independent of that hybrid's."}, {"for": ["Ge(111), with one H on each top Ge atom; site 1; (*Ge)₃GeF; bond to *Ge (a back bond)", "amorphous Si₂N₂O with 1.7 NH₂, 3.4 OH and 3.4 NH per nm²; site 1; (*NH)₂(*O)SiF; bond to *NH (a back bond)", "amorphous Si₂N₂O with 1.7 NH₂, 3.4 OH and 3.4 NH per nm²; site 1; (*NH)₂(*O)SiF; bond to *O (a back bond)", "amorphous Si₂N₂O with 1.7 NH₂, 3.4 OH and 3.4 NH per nm²; site 2; (*N)(*O)₂SiF; bond to *N (a back bond)", "amorphous Si₂N₂O with 1.7 NH₂, 3.4 OH and 3.4 NH per nm²; site 2; (*N)(*O)₂SiF; bond to *O (a back bond)", "amorphous Si₃N₄ with 4.3 F and 4.3 NH per nm²; site 1; (*N)₃SiF; bond to *N (a back bond)", "amorphous Si₃N₄ with 4.3 F and 4.3 NH per nm²; site 2; (*N)₂(*NH)SiF; bond to *N (a back bond)", "amorphous Si₃N₄ with 4.3 F and 4.3 NH per nm²; site 2; (*N)₂(*NH)SiF; bond to *NH (a back bond)", "amorphous Si₃N₄ with 4.3 NH₂ and 4.3 NH per nm²; site 1; (*N)₃SiF; bond to *N (a back bond)", "amorphous Si₃N₄ with 4.3 NH₂ and 4.3 NH per nm²; site 2; (*N)₂(*NH)SiF; bond to *N (a back bond)", "amorphous Si₃N₄ with 4.3 NH₂ and 4.3 NH per nm²; site 2; (*N)₂(*NH)SiF; bond to *NH (a back bond)", "amorphous Si₃N₄ with 4.3 NH₂ and 4.3 NH per nm²; site 3; (*N)₃SiF; bond to *N (a back bond)"], "about": "Plane-wave PAW DFT on slabs in VASP 6.6.1, with no zero-point terms. A learned potential proposed the structures, r²SCAN+rVV10 converged them, and any other method is a single point on those. Where 17 saddles from the same search were set against experiments, mostly for small molecules on silicon and metals, r²SCAN+rVV10's energy from the gas was off by 0.38 eV on average (70% of their mean size), and too low in 16. Against seven measured activation energies of eliminations from silanes, halodisilanes and germanes in the gas, r²SCAN+rVV10 with zero-point terms was off by 0.18 eV on average (8%), and missed our mark on the changes between like reactions (0.28 eV off, or about 100% of their mean size). On those molecules ωB97M-V (7%) and CCSD(T) (5%) met our marks. The highest step of one atom's removal didn't predict the measured activation energies of eight whole etches of Si and SiO₂, and missed our mark. Three of those, all by halogens or their atoms, had a stage for which no path to a stable product was found, and the other five were off by 0.8 eV on average (about 80%). These checks, and any counts of repeated searches, are from calculations in our DFT code, another code. The quickest 26 of 28 steps that were searched afresh in both codes had the same sort of outcome, though in one a search found only a part of the path. Their r²SCAN+rVV10 barriers and other energies differed by a mean 0.018 eV (under 2%), and by at most 0.05 eV but for two reaction energies (0.13 and 0.28 eV), whose searches probably found different products. The other 2 weren't compared. RPBE has no dispersion term, so can put a state that dispersion binds, as it does a large adsorbed molecule, far too high. The methods' agreement is therefore also counted without it."}], "members": [{"member": "Ge(100)-(2×1), with one H on each dimer atom; site 1; (*Ge)₂(*GeH)GeF; bond to *Ge (a back bond)", "note": "Only a later part of the step has a saddle."}, {"member": "Ge(100)-(2×1), with one H on each dimer atom; site 1; (*Ge)₂(*GeH)GeF; bond to *GeH (a dimer bond)", "r²SCAN+rVV10": -0.42, "HSE06-D3(BJ)": -0.22, "rev-vdW-DF2": -0.4, "RPBE": 0.48, "ωB97M-V on a cluster": -0.14}, {"member": "Ge(110), with one H on each top Ge atom; site 1; (*Ge)(*GeH)₂GeF; bond to *Ge (a back bond)", "note": "Only a later part of the step has a saddle."}, {"member": "Ge(110), with one H on each top Ge atom; site 1; (*Ge)(*GeH)₂GeF; bond to *GeH (a chain bond)", "r²SCAN+rVV10": 1.11, "HSE06-D3(BJ)": 1.46, "rev-vdW-DF2": 1.11, "RPBE": 1.98, "ωB97M-V on a cluster": 1.56}, {"member": "Ge(111), with one H on each top Ge atom; site 1; (*Ge)₃GeF; bond to *Ge (a back bond)", "note": "No path was found."}, {"member": "Si(110), with one H on each top Si atom; site 1; (*Si)(*SiH)₂SiF; bond to *Si (a back bond)", "note": "Its own record lists a doubt. Its saddle is very loose, or another motion's.", "r²SCAN+rVV10": 0.14, "CCSD(T) on a cluster": 0.44, "HSE06-D3(BJ)": 0.32, "rev-vdW-DF2": 0.21, "RPBE": 1.07, "ωB97M-V on a cluster": 0.33}, {"member": "Si(110), with one H on each top Si atom; site 1; (*Si)(*SiH)₂SiF; bond to *SiH (a chain bond)", "r²SCAN+rVV10": 0.32, "CCSD(T) on a cluster": 0.78, "HSE06-D3(BJ)": 0.56, "rev-vdW-DF2": 0.39, "RPBE": 1.29, "ωB97M-V on a cluster": 0.6}, {"member": "amorphous SiO₂ with 1.4 free OH per nm²; site 1; (*O)₃SiF; bond to *O (a back bond)", "note": "Only a later part of the step has a saddle."}, {"member": "amorphous SiO₂ with 1.4 free OH per nm²; site 2; (*O)₃SiF; bond to *O (a back bond)", "note": "Only a later part of the step has a saddle."}, {"member": "amorphous SiO₂ with 4.1 F per nm²; site 1; (*O)₃SiF; bond to *O (a back bond)", "note": "Its own record lists a doubt.", "r²SCAN+rVV10": -0.95, "CCSD(T) on a cluster": -0.65, "HSE06-D3(BJ)": -0.81, "rev-vdW-DF2": -0.86, "RPBE": -0.08, "ωB97M-V on a cluster": -0.78}, {"member": "amorphous Si₂N₂O with 1.7 NH₂, 3.4 OH and 3.4 NH per nm²; site 1; (*NH)₂(*O)SiF; bond to *NH (a back bond)", "note": "Its own record lists a doubt. In its adsorbed complex a proton is shared or has passed to a base.", "r²SCAN+rVV10": -0.95, "HSE06-D3(BJ)": -0.82, "rev-vdW-DF2": -0.89, "RPBE": -0.05}, {"member": "amorphous Si₂N₂O with 1.7 NH₂, 3.4 OH and 3.4 NH per nm²; site 1; (*NH)₂(*O)SiF; bond to *O (a back bond)", "note": "Its own record lists a doubt. In its adsorbed complex a proton is shared or has passed to a base.", "r²SCAN+rVV10": -0.52, "HSE06-D3(BJ)": -0.25, "rev-vdW-DF2": -0.43, "RPBE": 0.65}, {"member": "amorphous Si₂N₂O with 1.7 NH₂, 3.4 OH and 3.4 NH per nm²; site 2; (*N)(*O)₂SiF; bond to *N (a back bond)", "note": "Its own record lists a doubt. In its adsorbed complex a proton is shared or has passed to a base. Its path passes a lower adduct in which the bond stays as a dative one (intermediate 3, 0.31 eV below the product in r²SCAN+rVV10 with the relay still bound, and perhaps far less without it), and like steps that are written as additions stop at that adduct.", "r²SCAN+rVV10": -0.62, "HSE06-D3(BJ)": -0.38, "rev-vdW-DF2": -0.48, "RPBE": 0.51}, {"member": "amorphous Si₂N₂O with 1.7 NH₂, 3.4 OH and 3.4 NH per nm²; site 2; (*N)(*O)₂SiF; bond to *O (a back bond)", "note": "Only a later part of the step has a saddle. In its adsorbed complex a proton is shared or has passed to a base."}, {"member": "amorphous Si₃N₄ with 4.3 F and 4.3 NH per nm²; site 1; (*N)₃SiF; bond to *N (a back bond)", "note": "Only a later part of the step has a saddle."}, {"member": "amorphous Si₃N₄ with 4.3 F and 4.3 NH per nm²; site 2; (*N)₂(*NH)SiF; bond to *N (a back bond)", "note": "Its own record lists a doubt.", "r²SCAN+rVV10": -1.1, "HSE06-D3(BJ)": -0.92, "rev-vdW-DF2": -1.01, "RPBE": -0.02}, {"member": "amorphous Si₃N₄ with 4.3 F and 4.3 NH per nm²; site 2; (*N)₂(*NH)SiF; bond to *NH (a back bond)", "note": "Its own record lists a doubt. The bond may stay as a dative one, so this is an addition across it.", "r²SCAN+rVV10": -0.97, "HSE06-D3(BJ)": -0.77, "rev-vdW-DF2": -0.88, "RPBE": -0.13}, {"member": "amorphous Si₃N₄ with 4.3 NH₂ and 4.3 NH per nm²; site 1; (*N)₃SiF; bond to *N (a back bond)", "note": "Other bonds changed too, so its value isn't this step's."}, {"member": "amorphous Si₃N₄ with 4.3 NH₂ and 4.3 NH per nm²; site 2; (*N)₂(*NH)SiF; bond to *N (a back bond)", "note": "Only a part of the step has a saddle."}, {"member": "amorphous Si₃N₄ with 4.3 NH₂ and 4.3 NH per nm²; site 2; (*N)₂(*NH)SiF; bond to *NH (a back bond)", "note": "Only a later part of the step has a saddle. In its adsorbed complex a proton is shared or has passed to a base. Its path starts after some of the surface's atoms have changed their bonds, whose barrier wasn't calculated."}, {"member": "amorphous Si₃N₄ with 4.3 NH₂ and 4.3 NH per nm²; site 3; (*N)₃SiF; bond to *N (a back bond)", "note": "Its own record lists a doubt.", "r²SCAN+rVV10": 0.62, "HSE06-D3(BJ)": 0.84, "rev-vdW-DF2": 0.83, "RPBE": 1.84}, {"member": "α-cristobalite SiO₂(101) with 4.9 F per nm²; site 1; (*O)₃SiF; bond to *O (a back bond)", "note": "Only a later part of the step has a saddle."}, {"member": "α-cristobalite SiO₂(101) with 4.9 NH₂ per nm²; site 1; (*O)₃SiF; bond to *O (a back bond)", "note": "Its own record lists a doubt.", "r²SCAN+rVV10": -0.46, "CCSD(T) on a cluster": -0.13, "HSE06-D3(BJ)": -0.24, "rev-vdW-DF2": -0.3, "RPBE": 0.62, "ωB97M-V on a cluster": -0.25}, {"member": "α-quartz SiO₂(10-10) with 7.6 vicinal silanols per nm²; site 1; (*O)₃SiF; bond to *O (a back bond)", "note": "Its own record lists a doubt. In its adsorbed complex a proton is shared or has passed to a base.", "r²SCAN+rVV10": -0.35, "CCSD(T) on a cluster": 0.08, "HSE06-D3(BJ)": -0.03, "rev-vdW-DF2": -0.16, "RPBE": 0.92, "ωB97M-V on a cluster": -0.05}, {"member": "β-Si₃N₄(0001) with 6.0 F and 6.0 NH per nm²; site 1; (*N)₂(*NH)SiF; bond to *N (a back bond)", "note": "Its own record lists a doubt.", "r²SCAN+rVV10": -0.05, "CCSD(T) on a cluster": 0.29, "HSE06-D3(BJ)": 0.18, "rev-vdW-DF2": 0.02, "RPBE": 0.84, "ωB97M-V on a cluster": 0.17}, {"member": "β-Si₃N₄(0001) with 6.0 F and 6.0 NH per nm²; site 1; (*N)₂(*NH)SiF; bond to *NH (a back bond)", "note": "Its own record lists a doubt. The bond may stay as a dative one, so this is an addition across it.", "r²SCAN+rVV10": -0.13, "CCSD(T) on a cluster": 0.29, "HSE06-D3(BJ)": 0.11, "rev-vdW-DF2": 0.01, "RPBE": 1.08, "ωB97M-V on a cluster": 0.19}, {"member": "β-Si₃N₄(0001) with 6.0 OH and 6.0 NH per nm²; site 1; (*N)₂(*NH)SiF; bond to *N (a back bond)", "note": "Its own record lists a doubt. In its adsorbed complex a proton is shared or has passed to a base.", "r²SCAN+rVV10": -0.37, "CCSD(T) on a cluster": 0.0, "HSE06-D3(BJ)": -0.14, "rev-vdW-DF2": -0.31, "RPBE": 0.56, "ωB97M-V on a cluster": -0.13}, {"member": "β-Si₃N₄(10-10) with 4.5 NH₂ and 4.5 NH per nm²; site 1; (*N)₃SiF; bond to *N (a back bond)", "r²SCAN+rVV10": -0.3, "CCSD(T) on a cluster": 0.08, "HSE06-D3(BJ)": -0.08, "rev-vdW-DF2": -0.22, "RPBE": 0.76, "ωB97M-V on a cluster": -0.04}], "agreement": {"margin": 0.03, "all methods but RPBE and ωB97M-V on a cluster and CCSD(T) on a cluster": {"on_each_member's_sign": {"agree": 14, "disagree": 2, "too_close_to_tell": 1}, "on_each_pair's_order": {"agree": 126, "disagree": 2, "too_close_to_tell": 8}}, "all methods": {"on_each_member's_sign": {"agree": 7, "disagree": 9, "too_close_to_tell": 1}, "on_each_pair's_order": {"agree": 118, "disagree": 11, "too_close_to_tell": 7}}, "HSE06-D3(BJ) against r²SCAN+rVV10": {"on_each_member's_sign": {"agree": 14, "disagree": 2, "too_close_to_tell": 1}, "on_each_pair's_order": {"agree": 128, "disagree": 1, "too_close_to_tell": 7}, "mean_difference": 0.224, "mean_absolute_difference_as_percent_of_the_mean_size": 40.6, "mean_absolute_difference_in_changes_between_members_as_percent_of_their_mean_size": 9.1}, "rev-vdW-DF2 against r²SCAN+rVV10": {"on_each_member's_sign": {"agree": 15, "disagree": 0, "too_close_to_tell": 2}, "on_each_pair's_order": {"agree": 127, "disagree": 2, "too_close_to_tell": 7}, "mean_difference": 0.0959, "mean_absolute_difference_as_percent_of_the_mean_size": 17.4, "mean_absolute_difference_in_changes_between_members_as_percent_of_their_mean_size": 9.3}, "RPBE against r²SCAN+rVV10": {"on_each_member's_sign": {"agree": 7, "disagree": 9, "too_close_to_tell": 1}, "on_each_pair's_order": {"agree": 119, "disagree": 9, "too_close_to_tell": 8}, "mean_difference": 1.02, "mean_absolute_difference_as_percent_of_the_mean_size": 184.6, "mean_absolute_difference_in_changes_between_members_as_percent_of_their_mean_size": 24.5}, "ωB97M-V on a cluster against r²SCAN+rVV10": {"on_each_member's_sign": {"agree": 9, "disagree": 2}, "on_each_pair's_order": {"agree": 51, "disagree": 0, "too_close_to_tell": 4}, "mean_difference": 0.265, "mean_absolute_difference_as_percent_of_the_mean_size": 63.5, "mean_absolute_difference_in_changes_between_members_as_percent_of_their_mean_size": 14.7}, "CCSD(T) on a cluster against r²SCAN+rVV10": {"on_each_member's_sign": {"agree": 4, "disagree": 4, "too_close_to_tell": 1}, "on_each_pair's_order": {"agree": 33, "disagree": 0, "too_close_to_tell": 3}, "mean_difference": 0.37, "mean_absolute_difference_as_percent_of_the_mean_size": 108.5, "mean_absolute_difference_in_changes_between_members_as_percent_of_their_mean_size": 16.1}}}, {"quantity": "the adsorption energy, in eV", "methods_and_checks": [{"for": ["Ge(100)-(2×1), with one H on each dimer atom; site 1; (*Ge)₂(*GeH)GeF; bond to *Ge (a back bond)", "Ge(100)-(2×1), with one H on each dimer atom; site 1; (*Ge)₂(*GeH)GeF; bond to *GeH (a dimer bond)", "Ge(110), with one H on each top Ge atom; site 1; (*Ge)(*GeH)₂GeF; bond to *Ge (a back bond)", "Ge(110), with one H on each top Ge atom; site 1; (*Ge)(*GeH)₂GeF; bond to *GeH (a chain bond)", "Si(110), with one H on each top Si atom; site 1; (*Si)(*SiH)₂SiF; bond to *Si (a back bond)", "Si(110), with one H on each top Si atom; site 1; (*Si)(*SiH)₂SiF; bond to *SiH (a chain bond)", "amorphous SiO₂ with 1.4 free OH per nm²; site 1; (*O)₃SiF; bond to *O (a back bond)", "amorphous SiO₂ with 1.4 free OH per nm²; site 2; (*O)₃SiF; bond to *O (a back bond)", "amorphous SiO₂ with 4.1 F per nm²; site 1; (*O)₃SiF; bond to *O (a back bond)", "α-cristobalite SiO₂(101) with 4.9 F per nm²; site 1; (*O)₃SiF; bond to *O (a back bond)", "α-cristobalite SiO₂(101) with 4.9 NH₂ per nm²; site 1; (*O)₃SiF; bond to *O (a back bond)", "α-quartz SiO₂(10-10) with 7.6 vicinal silanols per nm²; site 1; (*O)₃SiF; bond to *O (a back bond)", "β-Si₃N₄(0001) with 6.0 F and 6.0 NH per nm²; site 1; (*N)₂(*NH)SiF; bond to *N (a back bond)", "β-Si₃N₄(0001) with 6.0 F and 6.0 NH per nm²; site 1; (*N)₂(*NH)SiF; bond to *NH (a back bond)", "β-Si₃N₄(0001) with 6.0 OH and 6.0 NH per nm²; site 1; (*N)₂(*NH)SiF; bond to *N (a back bond)", "β-Si₃N₄(10-10) with 4.5 NH₂ and 4.5 NH per nm²; site 1; (*N)₃SiF; bond to *N (a back bond)"], "about": "Plane-wave PAW DFT on slabs in VASP 6.6.1, with no zero-point terms. A learned potential proposed the structures, r²SCAN+rVV10 converged them, and any other method is a single point on those. Where 17 saddles from the same search were set against experiments, mostly for small molecules on silicon and metals, r²SCAN+rVV10's energy from the gas was off by 0.38 eV on average (70% of their mean size), and too low in 16. Against seven measured activation energies of eliminations from silanes, halodisilanes and germanes in the gas, r²SCAN+rVV10 with zero-point terms was off by 0.18 eV on average (8%), and missed our mark on the changes between like reactions (0.28 eV off, or about 100% of their mean size). On those molecules ωB97M-V (7%) and CCSD(T) (5%) met our marks. The highest step of one atom's removal didn't predict the measured activation energies of eight whole etches of Si and SiO₂, and missed our mark. Three of those, all by halogens or their atoms, had a stage for which no path to a stable product was found, and the other five were off by 0.8 eV on average (about 80%). These checks, and any counts of repeated searches, are from calculations in our DFT code, another code. The quickest 26 of 28 steps that were searched afresh in both codes had the same sort of outcome, though in one a search found only a part of the path. Their r²SCAN+rVV10 barriers and other energies differed by a mean 0.018 eV (under 2%), and by at most 0.05 eV but for two reaction energies (0.13 and 0.28 eV), whose searches probably found different products. The other 2 weren't compared. RPBE has no dispersion term, so can put a state that dispersion binds, as it does a large adsorbed molecule, far too high. The methods' agreement is therefore also counted without it. A value “on a cluster” is a hybrid's on the slab, corrected to the named method on a cluster that is cut from it, and so isn't independent of that hybrid's."}, {"for": ["amorphous Si₂N₂O with 1.7 NH₂, 3.4 OH and 3.4 NH per nm²; site 1; (*NH)₂(*O)SiF; bond to *NH (a back bond)", "amorphous Si₂N₂O with 1.7 NH₂, 3.4 OH and 3.4 NH per nm²; site 1; (*NH)₂(*O)SiF; bond to *O (a back bond)", "amorphous Si₂N₂O with 1.7 NH₂, 3.4 OH and 3.4 NH per nm²; site 2; (*N)(*O)₂SiF; bond to *N (a back bond)", "amorphous Si₂N₂O with 1.7 NH₂, 3.4 OH and 3.4 NH per nm²; site 2; (*N)(*O)₂SiF; bond to *O (a back bond)", "amorphous Si₃N₄ with 4.3 F and 4.3 NH per nm²; site 1; (*N)₃SiF; bond to *N (a back bond)", "amorphous Si₃N₄ with 4.3 F and 4.3 NH per nm²; site 2; (*N)₂(*NH)SiF; bond to *N (a back bond)", "amorphous Si₃N₄ with 4.3 F and 4.3 NH per nm²; site 2; (*N)₂(*NH)SiF; bond to *NH (a back bond)", "amorphous Si₃N₄ with 4.3 NH₂ and 4.3 NH per nm²; site 1; (*N)₃SiF; bond to *N (a back bond)", "amorphous Si₃N₄ with 4.3 NH₂ and 4.3 NH per nm²; site 2; (*N)₂(*NH)SiF; bond to *N (a back bond)", "amorphous Si₃N₄ with 4.3 NH₂ and 4.3 NH per nm²; site 2; (*N)₂(*NH)SiF; bond to *NH (a back bond)", "amorphous Si₃N₄ with 4.3 NH₂ and 4.3 NH per nm²; site 3; (*N)₃SiF; bond to *N (a back bond)"], "about": "Plane-wave PAW DFT on slabs in VASP 6.6.1, with no zero-point terms. A learned potential proposed the structures, r²SCAN+rVV10 converged them, and any other method is a single point on those. Where 17 saddles from the same search were set against experiments, mostly for small molecules on silicon and metals, r²SCAN+rVV10's energy from the gas was off by 0.38 eV on average (70% of their mean size), and too low in 16. Against seven measured activation energies of eliminations from silanes, halodisilanes and germanes in the gas, r²SCAN+rVV10 with zero-point terms was off by 0.18 eV on average (8%), and missed our mark on the changes between like reactions (0.28 eV off, or about 100% of their mean size). On those molecules ωB97M-V (7%) and CCSD(T) (5%) met our marks. The highest step of one atom's removal didn't predict the measured activation energies of eight whole etches of Si and SiO₂, and missed our mark. Three of those, all by halogens or their atoms, had a stage for which no path to a stable product was found, and the other five were off by 0.8 eV on average (about 80%). These checks, and any counts of repeated searches, are from calculations in our DFT code, another code. The quickest 26 of 28 steps that were searched afresh in both codes had the same sort of outcome, though in one a search found only a part of the path. Their r²SCAN+rVV10 barriers and other energies differed by a mean 0.018 eV (under 2%), and by at most 0.05 eV but for two reaction energies (0.13 and 0.28 eV), whose searches probably found different products. The other 2 weren't compared. RPBE has no dispersion term, so can put a state that dispersion binds, as it does a large adsorbed molecule, far too high. The methods' agreement is therefore also counted without it."}], "members": [{"member": "Ge(100)-(2×1), with one H on each dimer atom; site 1; (*Ge)₂(*GeH)GeF; bond to *Ge (a back bond)", "note": "Its own record lists a doubt. Its path starts with one bond already parted, for which no saddle was located.", "r²SCAN+rVV10": -1.27, "HSE06-D3(BJ)": -1.12, "rev-vdW-DF2": -1.19, "RPBE": -0.37, "ωB97M-V on a cluster": -1.08}, {"member": "Ge(100)-(2×1), with one H on each dimer atom; site 1; (*Ge)₂(*GeH)GeF; bond to *GeH (a dimer bond)", "r²SCAN+rVV10": -1.26, "HSE06-D3(BJ)": -1.13, "rev-vdW-DF2": -1.19, "RPBE": -0.37, "ωB97M-V on a cluster": -1.04}, {"member": "Ge(110), with one H on each top Ge atom; site 1; (*Ge)(*GeH)₂GeF; bond to *Ge (a back bond)", "note": "Its own record lists a doubt. Its path starts with one bond already parted, for which no saddle was located.", "r²SCAN+rVV10": -1.08, "HSE06-D3(BJ)": -1.01, "rev-vdW-DF2": -1.04, "RPBE": -0.6, "ωB97M-V on a cluster": -0.94}, {"member": "Ge(110), with one H on each top Ge atom; site 1; (*Ge)(*GeH)₂GeF; bond to *GeH (a chain bond)", "r²SCAN+rVV10": -1.02, "HSE06-D3(BJ)": -0.93, "rev-vdW-DF2": -0.96, "RPBE": -0.5, "ωB97M-V on a cluster": -0.9}, {"member": "Si(110), with one H on each top Si atom; site 1; (*Si)(*SiH)₂SiF; bond to *Si (a back bond)", "note": "Its own record lists a doubt.", "r²SCAN+rVV10": -0.99, "CCSD(T) on a cluster": -0.81, "HSE06-D3(BJ)": -0.94, "rev-vdW-DF2": -0.96, "RPBE": -0.52, "ωB97M-V on a cluster": -0.86}, {"member": "Si(110), with one H on each top Si atom; site 1; (*Si)(*SiH)₂SiF; bond to *SiH (a chain bond)", "r²SCAN+rVV10": -0.99, "CCSD(T) on a cluster": -0.82, "HSE06-D3(BJ)": -0.94, "rev-vdW-DF2": -0.96, "RPBE": -0.52, "ωB97M-V on a cluster": -0.89}, {"member": "amorphous SiO₂ with 1.4 free OH per nm²; site 1; (*O)₃SiF; bond to *O (a back bond)", "note": "Its own record lists a doubt. Its path starts with one bond already parted, for which no saddle was located.", "r²SCAN+rVV10": -1.41, "HSE06-D3(BJ)": -1.27, "rev-vdW-DF2": -1.32, "RPBE": -0.53, "ωB97M-V on a cluster": -1.18}, {"member": "amorphous SiO₂ with 1.4 free OH per nm²; site 2; (*O)₃SiF; bond to *O (a back bond)", "note": "Its own record lists a doubt. Its path starts with one bond already parted, for which no saddle was located.", "r²SCAN+rVV10": -1.32, "CCSD(T) on a cluster": -1.04, "HSE06-D3(BJ)": -1.21, "rev-vdW-DF2": -1.24, "RPBE": -0.6, "ωB97M-V on a cluster": -1.1}, {"member": "amorphous SiO₂ with 4.1 F per nm²; site 1; (*O)₃SiF; bond to *O (a back bond)", "note": "Its own record lists a doubt.", "r²SCAN+rVV10": -1.41, "CCSD(T) on a cluster": -1.08, "HSE06-D3(BJ)": -1.22, "rev-vdW-DF2": -1.27, "RPBE": -0.23, "ωB97M-V on a cluster": -1.17}, {"member": "amorphous Si₂N₂O with 1.7 NH₂, 3.4 OH and 3.4 NH per nm²; site 1; (*NH)₂(*O)SiF; bond to *NH (a back bond)", "note": "Its own record lists a doubt. In its adsorbed complex a proton is shared or has passed to a base.", "r²SCAN+rVV10": -1.63, "HSE06-D3(BJ)": -1.54, "rev-vdW-DF2": -1.58, "RPBE": -0.84}, {"member": "amorphous Si₂N₂O with 1.7 NH₂, 3.4 OH and 3.4 NH per nm²; site 1; (*NH)₂(*O)SiF; bond to *O (a back bond)", "note": "Its own record lists a doubt. In its adsorbed complex a proton is shared or has passed to a base.", "r²SCAN+rVV10": -1.63, "HSE06-D3(BJ)": -1.54, "rev-vdW-DF2": -1.57, "RPBE": -0.84}, {"member": "amorphous Si₂N₂O with 1.7 NH₂, 3.4 OH and 3.4 NH per nm²; site 2; (*N)(*O)₂SiF; bond to *N (a back bond)", "note": "Its own record lists a doubt. In its adsorbed complex a proton is shared or has passed to a base. Its path passes a lower adduct in which the bond stays as a dative one (intermediate 3, 0.31 eV below the product in r²SCAN+rVV10 with the relay still bound, and perhaps far less without it), and like steps that are written as additions stop at that adduct.", "r²SCAN+rVV10": -1.73, "HSE06-D3(BJ)": -1.62, "rev-vdW-DF2": -1.66, "RPBE": -0.88}, {"member": "amorphous Si₂N₂O with 1.7 NH₂, 3.4 OH and 3.4 NH per nm²; site 2; (*N)(*O)₂SiF; bond to *O (a back bond)", "note": "Its own record lists a doubt. Its path starts with one bond already parted, for which no saddle was located. In its adsorbed complex a proton is shared or has passed to a base.", "r²SCAN+rVV10": -1.73, "HSE06-D3(BJ)": -1.62, "rev-vdW-DF2": -1.66, "RPBE": -0.89}, {"member": "amorphous Si₃N₄ with 4.3 F and 4.3 NH per nm²; site 1; (*N)₃SiF; bond to *N (a back bond)", "note": "Its own record lists a doubt. Its path starts with one bond already parted, for which no saddle was located.", "r²SCAN+rVV10": -1.42, "HSE06-D3(BJ)": -1.34, "rev-vdW-DF2": -1.35, "RPBE": -0.74}, {"member": "amorphous Si₃N₄ with 4.3 F and 4.3 NH per nm²; site 2; (*N)₂(*NH)SiF; bond to *N (a back bond)", "note": "Its own record lists a doubt.", "r²SCAN+rVV10": -1.46, "HSE06-D3(BJ)": -1.38, "rev-vdW-DF2": -1.39, "RPBE": -0.77}, {"member": "amorphous Si₃N₄ with 4.3 F and 4.3 NH per nm²; site 2; (*N)₂(*NH)SiF; bond to *NH (a back bond)", "note": "Its own record lists a doubt. The bond may stay as a dative one, so this is an addition across it.", "r²SCAN+rVV10": -1.46, "HSE06-D3(BJ)": -1.38, "rev-vdW-DF2": -1.39, "RPBE": -0.76}, {"member": "amorphous Si₃N₄ with 4.3 NH₂ and 4.3 NH per nm²; site 1; (*N)₃SiF; bond to *N (a back bond)", "note": "Its own record lists a doubt.", "r²SCAN+rVV10": -1.57, "HSE06-D3(BJ)": -1.48, "rev-vdW-DF2": -1.5, "RPBE": -0.7}, {"member": "amorphous Si₃N₄ with 4.3 NH₂ and 4.3 NH per nm²; site 2; (*N)₂(*NH)SiF; bond to *N (a back bond)", "note": "Its own record lists a doubt.", "r²SCAN+rVV10": -1.54, "HSE06-D3(BJ)": -1.42, "rev-vdW-DF2": -1.47, "RPBE": -0.78}, {"member": "amorphous Si₃N₄ with 4.3 NH₂ and 4.3 NH per nm²; site 2; (*N)₂(*NH)SiF; bond to *NH (a back bond)", "note": "Its own record lists a doubt. Its path starts with one bond already parted, for which no saddle was located. In its adsorbed complex a proton is shared or has passed to a base. Its path starts after some of the surface's atoms have changed their bonds, whose barrier wasn't calculated.", "r²SCAN+rVV10": -1.61, "HSE06-D3(BJ)": -1.54, "rev-vdW-DF2": -1.57, "RPBE": -0.85}, {"member": "amorphous Si₃N₄ with 4.3 NH₂ and 4.3 NH per nm²; site 3; (*N)₃SiF; bond to *N (a back bond)", "note": "Its own record lists a doubt.", "r²SCAN+rVV10": -1.49, "HSE06-D3(BJ)": -1.42, "rev-vdW-DF2": -1.39, "RPBE": -0.61}, {"member": "α-cristobalite SiO₂(101) with 4.9 F per nm²; site 1; (*O)₃SiF; bond to *O (a back bond)", "note": "Its own record lists a doubt. Its path starts with one bond already parted, for which no saddle was located.", "r²SCAN+rVV10": -1.16, "CCSD(T) on a cluster": -0.9, "HSE06-D3(BJ)": -1.01, "rev-vdW-DF2": -1.05, "RPBE": -0.5, "ωB97M-V on a cluster": -0.96}, {"member": "α-cristobalite SiO₂(101) with 4.9 NH₂ per nm²; site 1; (*O)₃SiF; bond to *O (a back bond)", "note": "Its own record lists a doubt.", "r²SCAN+rVV10": -1.27, "CCSD(T) on a cluster": -1.03, "HSE06-D3(BJ)": -1.19, "rev-vdW-DF2": -1.2, "RPBE": -0.57, "ωB97M-V on a cluster": -1.09}, {"member": "α-quartz SiO₂(10-10) with 7.6 vicinal silanols per nm²; site 1; (*O)₃SiF; bond to *O (a back bond)", "note": "Its own record lists a doubt. In its adsorbed complex a proton is shared or has passed to a base.", "r²SCAN+rVV10": -2.1, "CCSD(T) on a cluster": -1.81, "HSE06-D3(BJ)": -1.98, "rev-vdW-DF2": -2.05, "RPBE": -1.26, "ωB97M-V on a cluster": -1.91}, {"member": "β-Si₃N₄(0001) with 6.0 F and 6.0 NH per nm²; site 1; (*N)₂(*NH)SiF; bond to *N (a back bond)", "note": "Its own record lists a doubt.", "r²SCAN+rVV10": -1.27, "CCSD(T) on a cluster": -0.99, "HSE06-D3(BJ)": -1.13, "rev-vdW-DF2": -1.16, "RPBE": -0.55, "ωB97M-V on a cluster": -1.05}, {"member": "β-Si₃N₄(0001) with 6.0 F and 6.0 NH per nm²; site 1; (*N)₂(*NH)SiF; bond to *NH (a back bond)", "note": "Its own record lists a doubt. The bond may stay as a dative one, so this is an addition across it.", "r²SCAN+rVV10": -1.29, "CCSD(T) on a cluster": -1.01, "HSE06-D3(BJ)": -1.14, "rev-vdW-DF2": -1.18, "RPBE": -0.55, "ωB97M-V on a cluster": -1.07}, {"member": "β-Si₃N₄(0001) with 6.0 OH and 6.0 NH per nm²; site 1; (*N)₂(*NH)SiF; bond to *N (a back bond)", "note": "Its own record lists a doubt. In its adsorbed complex a proton is shared or has passed to a base.", "r²SCAN+rVV10": -1.52, "CCSD(T) on a cluster": -1.15, "HSE06-D3(BJ)": -1.36, "rev-vdW-DF2": -1.43, "RPBE": -0.76, "ωB97M-V on a cluster": -1.26}, {"member": "β-Si₃N₄(10-10) with 4.5 NH₂ and 4.5 NH per nm²; site 1; (*N)₃SiF; bond to *N (a back bond)", "r²SCAN+rVV10": -1.49, "CCSD(T) on a cluster": -1.22, "HSE06-D3(BJ)": -1.41, "rev-vdW-DF2": -1.43, "RPBE": -0.71, "ωB97M-V on a cluster": -1.3}], "agreement": {"margin": 0.03, "all methods but RPBE and ωB97M-V on a cluster and CCSD(T) on a cluster": {"on_each_member's_sign": {"agree": 27, "disagree": 0}, "on_each_pair's_order": {"agree": 311, "disagree": 1, "too_close_to_tell": 39}}, "all methods": {"on_each_member's_sign": {"agree": 27, "disagree": 0}, "on_each_pair's_order": {"agree": 257, "disagree": 39, "too_close_to_tell": 55}}, "HSE06-D3(BJ) against r²SCAN+rVV10": {"on_each_member's_sign": {"agree": 27, "disagree": 0}, "on_each_pair's_order": {"agree": 311, "disagree": 0, "too_close_to_tell": 40}, "mean_difference": 0.106, "mean_absolute_difference_as_percent_of_the_mean_size": 7.5, "mean_absolute_difference_in_changes_between_members_as_percent_of_their_mean_size": 14.4}, "rev-vdW-DF2 against r²SCAN+rVV10": {"on_each_member's_sign": {"agree": 27, "disagree": 0}, "on_each_pair's_order": {"agree": 318, "disagree": 0, "too_close_to_tell": 33}, "mean_difference": 0.0726, "mean_absolute_difference_as_percent_of_the_mean_size": 5.1, "mean_absolute_difference_in_changes_between_members_as_percent_of_their_mean_size": 10.1}, "RPBE against r²SCAN+rVV10": {"on_each_member's_sign": {"agree": 27, "disagree": 0}, "on_each_pair's_order": {"agree": 260, "disagree": 32, "too_close_to_tell": 59}, "mean_difference": 0.753, "mean_absolute_difference_as_percent_of_the_mean_size": 53.3, "mean_absolute_difference_in_changes_between_members_as_percent_of_their_mean_size": 58.4}, "ωB97M-V on a cluster against r²SCAN+rVV10": {"on_each_member's_sign": {"agree": 16, "disagree": 0}, "on_each_pair's_order": {"agree": 101, "disagree": 0, "too_close_to_tell": 19}, "mean_difference": 0.191, "mean_absolute_difference_as_percent_of_the_mean_size": 14.6, "mean_absolute_difference_in_changes_between_members_as_percent_of_their_mean_size": 18.7}, "CCSD(T) on a cluster against r²SCAN+rVV10": {"on_each_member's_sign": {"agree": 11, "disagree": 0}, "on_each_pair's_order": {"agree": 48, "disagree": 0, "too_close_to_tell": 7}, "mean_difference": 0.268, "mean_absolute_difference_as_percent_of_the_mean_size": 19.9, "mean_absolute_difference_in_changes_between_members_as_percent_of_their_mean_size": 20.0}}}, {"quantity": "the reaction energy, in eV", "methods_and_checks": [{"for": ["Ge(100)-(2×1), with one H on each dimer atom; site 1; (*Ge)₂(*GeH)GeF; bond to *Ge (a back bond)", "Ge(100)-(2×1), with one H on each dimer atom; site 1; (*Ge)₂(*GeH)GeF; bond to *GeH (a dimer bond)", "Ge(110), with one H on each top Ge atom; site 1; (*Ge)(*GeH)₂GeF; bond to *Ge (a back bond)", "Ge(110), with one H on each top Ge atom; site 1; (*Ge)(*GeH)₂GeF; bond to *GeH (a chain bond)", "Si(110), with one H on each top Si atom; site 1; (*Si)(*SiH)₂SiF; bond to *Si (a back bond)", "Si(110), with one H on each top Si atom; site 1; (*Si)(*SiH)₂SiF; bond to *SiH (a chain bond)", "amorphous SiO₂ with 1.4 free OH per nm²; site 1; (*O)₃SiF; bond to *O (a back bond)", "amorphous SiO₂ with 1.4 free OH per nm²; site 2; (*O)₃SiF; bond to *O (a back bond)", "amorphous SiO₂ with 4.1 F per nm²; site 1; (*O)₃SiF; bond to *O (a back bond)", "α-cristobalite SiO₂(101) with 4.9 F per nm²; site 1; (*O)₃SiF; bond to *O (a back bond)", "α-cristobalite SiO₂(101) with 4.9 NH₂ per nm²; site 1; (*O)₃SiF; bond to *O (a back bond)", "α-quartz SiO₂(10-10) with 7.6 vicinal silanols per nm²; site 1; (*O)₃SiF; bond to *O (a back bond)", "β-Si₃N₄(0001) with 6.0 F and 6.0 NH per nm²; site 1; (*N)₂(*NH)SiF; bond to *N (a back bond)", "β-Si₃N₄(0001) with 6.0 F and 6.0 NH per nm²; site 1; (*N)₂(*NH)SiF; bond to *NH (a back bond)", "β-Si₃N₄(0001) with 6.0 OH and 6.0 NH per nm²; site 1; (*N)₂(*NH)SiF; bond to *N (a back bond)", "β-Si₃N₄(10-10) with 4.5 NH₂ and 4.5 NH per nm²; site 1; (*N)₃SiF; bond to *N (a back bond)"], "about": "Plane-wave PAW DFT on slabs in VASP 6.6.1, with no zero-point terms. A learned potential proposed the structures, r²SCAN+rVV10 converged them, and any other method is a single point on those. Where 17 saddles from the same search were set against experiments, mostly for small molecules on silicon and metals, r²SCAN+rVV10's energy from the gas was off by 0.38 eV on average (70% of their mean size), and too low in 16. Against seven measured activation energies of eliminations from silanes, halodisilanes and germanes in the gas, r²SCAN+rVV10 with zero-point terms was off by 0.18 eV on average (8%), and missed our mark on the changes between like reactions (0.28 eV off, or about 100% of their mean size). On those molecules ωB97M-V (7%) and CCSD(T) (5%) met our marks. The highest step of one atom's removal didn't predict the measured activation energies of eight whole etches of Si and SiO₂, and missed our mark. Three of those, all by halogens or their atoms, had a stage for which no path to a stable product was found, and the other five were off by 0.8 eV on average (about 80%). These checks, and any counts of repeated searches, are from calculations in our DFT code, another code. The quickest 26 of 28 steps that were searched afresh in both codes had the same sort of outcome, though in one a search found only a part of the path. Their r²SCAN+rVV10 barriers and other energies differed by a mean 0.018 eV (under 2%), and by at most 0.05 eV but for two reaction energies (0.13 and 0.28 eV), whose searches probably found different products. The other 2 weren't compared. RPBE has no dispersion term, so can put a state that dispersion binds, as it does a large adsorbed molecule, far too high. The methods' agreement is therefore also counted without it. A value “on a cluster” is a hybrid's on the slab, corrected to the named method on a cluster that is cut from it, and so isn't independent of that hybrid's."}, {"for": ["Ge(111), with one H on each top Ge atom; site 1; (*Ge)₃GeF; bond to *Ge (a back bond)", "amorphous Si₂N₂O with 1.7 NH₂, 3.4 OH and 3.4 NH per nm²; site 1; (*NH)₂(*O)SiF; bond to *NH (a back bond)", "amorphous Si₂N₂O with 1.7 NH₂, 3.4 OH and 3.4 NH per nm²; site 1; (*NH)₂(*O)SiF; bond to *O (a back bond)", "amorphous Si₂N₂O with 1.7 NH₂, 3.4 OH and 3.4 NH per nm²; site 2; (*N)(*O)₂SiF; bond to *N (a back bond)", "amorphous Si₂N₂O with 1.7 NH₂, 3.4 OH and 3.4 NH per nm²; site 2; (*N)(*O)₂SiF; bond to *O (a back bond)", "amorphous Si₃N₄ with 4.3 F and 4.3 NH per nm²; site 1; (*N)₃SiF; bond to *N (a back bond)", "amorphous Si₃N₄ with 4.3 F and 4.3 NH per nm²; site 2; (*N)₂(*NH)SiF; bond to *N (a back bond)", "amorphous Si₃N₄ with 4.3 F and 4.3 NH per nm²; site 2; (*N)₂(*NH)SiF; bond to *NH (a back bond)", "amorphous Si₃N₄ with 4.3 NH₂ and 4.3 NH per nm²; site 1; (*N)₃SiF; bond to *N (a back bond)", "amorphous Si₃N₄ with 4.3 NH₂ and 4.3 NH per nm²; site 2; (*N)₂(*NH)SiF; bond to *N (a back bond)", "amorphous Si₃N₄ with 4.3 NH₂ and 4.3 NH per nm²; site 2; (*N)₂(*NH)SiF; bond to *NH (a back bond)", "amorphous Si₃N₄ with 4.3 NH₂ and 4.3 NH per nm²; site 3; (*N)₃SiF; bond to *N (a back bond)"], "about": "Plane-wave PAW DFT on slabs in VASP 6.6.1, with no zero-point terms. A learned potential proposed the structures, r²SCAN+rVV10 converged them, and any other method is a single point on those. Where 17 saddles from the same search were set against experiments, mostly for small molecules on silicon and metals, r²SCAN+rVV10's energy from the gas was off by 0.38 eV on average (70% of their mean size), and too low in 16. Against seven measured activation energies of eliminations from silanes, halodisilanes and germanes in the gas, r²SCAN+rVV10 with zero-point terms was off by 0.18 eV on average (8%), and missed our mark on the changes between like reactions (0.28 eV off, or about 100% of their mean size). On those molecules ωB97M-V (7%) and CCSD(T) (5%) met our marks. The highest step of one atom's removal didn't predict the measured activation energies of eight whole etches of Si and SiO₂, and missed our mark. Three of those, all by halogens or their atoms, had a stage for which no path to a stable product was found, and the other five were off by 0.8 eV on average (about 80%). These checks, and any counts of repeated searches, are from calculations in our DFT code, another code. The quickest 26 of 28 steps that were searched afresh in both codes had the same sort of outcome, though in one a search found only a part of the path. Their r²SCAN+rVV10 barriers and other energies differed by a mean 0.018 eV (under 2%), and by at most 0.05 eV but for two reaction energies (0.13 and 0.28 eV), whose searches probably found different products. The other 2 weren't compared. RPBE has no dispersion term, so can put a state that dispersion binds, as it does a large adsorbed molecule, far too high. The methods' agreement is therefore also counted without it."}], "members": [{"member": "Ge(100)-(2×1), with one H on each dimer atom; site 1; (*Ge)₂(*GeH)GeF; bond to *Ge (a back bond)", "note": "Its own record lists a doubt.", "r²SCAN+rVV10": -0.01, "HSE06-D3(BJ)": 0.21, "rev-vdW-DF2": 0.09, "RPBE": 0.41, "ωB97M-V on a cluster": 0.08}, {"member": "Ge(100)-(2×1), with one H on each dimer atom; site 1; (*Ge)₂(*GeH)GeF; bond to *GeH (a dimer bond)", "r²SCAN+rVV10": -0.66, "HSE06-D3(BJ)": -0.5, "rev-vdW-DF2": -0.54, "RPBE": -0.16, "ωB97M-V on a cluster": -0.65}, {"member": "Ge(110), with one H on each top Ge atom; site 1; (*Ge)(*GeH)₂GeF; bond to *Ge (a back bond)", "note": "Its own record lists a doubt.", "r²SCAN+rVV10": -0.05, "HSE06-D3(BJ)": 0.13, "rev-vdW-DF2": 0.0, "RPBE": 0.17, "ωB97M-V on a cluster": -0.01}, {"member": "Ge(110), with one H on each top Ge atom; site 1; (*Ge)(*GeH)₂GeF; bond to *GeH (a chain bond)", "r²SCAN+rVV10": 0.39, "HSE06-D3(BJ)": 0.59, "rev-vdW-DF2": 0.53, "RPBE": 1.02, "ωB97M-V on a cluster": 0.48}, {"member": "Ge(111), with one H on each top Ge atom; site 1; (*Ge)₃GeF; bond to *Ge (a back bond)", "r²SCAN+rVV10": 0.24, "HSE06-D3(BJ)": 0.46, "rev-vdW-DF2": 0.34, "RPBE": 0.73}, {"member": "Si(110), with one H on each top Si atom; site 1; (*Si)(*SiH)₂SiF; bond to *Si (a back bond)", "note": "Its own record lists a doubt.", "r²SCAN+rVV10": -1.01, "CCSD(T) on a cluster": -0.94, "HSE06-D3(BJ)": -0.79, "rev-vdW-DF2": -0.89, "RPBE": -0.65, "ωB97M-V on a cluster": -1.02}, {"member": "Si(110), with one H on each top Si atom; site 1; (*Si)(*SiH)₂SiF; bond to *SiH (a chain bond)", "r²SCAN+rVV10": -0.42, "CCSD(T) on a cluster": -0.33, "HSE06-D3(BJ)": -0.24, "rev-vdW-DF2": -0.27, "RPBE": 0.26, "ωB97M-V on a cluster": -0.44}, {"member": "amorphous SiO₂ with 1.4 free OH per nm²; site 1; (*O)₃SiF; bond to *O (a back bond)", "note": "Its own record lists a doubt. It's to the lowest product found. The path's own is -1.96 eV in r²SCAN+rVV10.", "r²SCAN+rVV10": -2.01, "HSE06-D3(BJ)": -1.93, "rev-vdW-DF2": -1.69, "RPBE": -1.38}, {"member": "amorphous SiO₂ with 1.4 free OH per nm²; site 2; (*O)₃SiF; bond to *O (a back bond)", "note": "Its own record lists a doubt. It's to the lowest product found. The path's own is -2.12 eV in r²SCAN+rVV10.", "r²SCAN+rVV10": -2.17, "HSE06-D3(BJ)": -2.04, "rev-vdW-DF2": -1.83, "RPBE": -1.53}, {"member": "amorphous SiO₂ with 4.1 F per nm²; site 1; (*O)₃SiF; bond to *O (a back bond)", "note": "Its own record lists a doubt. It's to the lowest product found, which is at another bond or site than the path. The path's own is -1.23 eV in r²SCAN+rVV10.", "r²SCAN+rVV10": -1.33, "HSE06-D3(BJ)": -1.34, "rev-vdW-DF2": -1.28, "RPBE": -1.31}, {"member": "amorphous Si₂N₂O with 1.7 NH₂, 3.4 OH and 3.4 NH per nm²; site 1; (*NH)₂(*O)SiF; bond to *NH (a back bond)", "note": "Its own record lists a doubt. In its adsorbed complex a proton is shared or has passed to a base.", "r²SCAN+rVV10": -1.37, "HSE06-D3(BJ)": -1.17, "rev-vdW-DF2": -1.15, "RPBE": -0.73}, {"member": "amorphous Si₂N₂O with 1.7 NH₂, 3.4 OH and 3.4 NH per nm²; site 1; (*NH)₂(*O)SiF; bond to *O (a back bond)", "note": "Its own record lists a doubt. In its adsorbed complex a proton is shared or has passed to a base.", "r²SCAN+rVV10": -0.84, "HSE06-D3(BJ)": -0.7, "rev-vdW-DF2": -0.74, "RPBE": -0.53}, {"member": "amorphous Si₂N₂O with 1.7 NH₂, 3.4 OH and 3.4 NH per nm²; site 2; (*N)(*O)₂SiF; bond to *N (a back bond)", "note": "Its value was withheld. In its adsorbed complex a proton is shared or has passed to a base. Its path passes a lower adduct in which the bond stays as a dative one (intermediate 3, 0.31 eV below the product in r²SCAN+rVV10 with the relay still bound, and perhaps far less without it), and like steps that are written as additions stop at that adduct."}, {"member": "amorphous Si₂N₂O with 1.7 NH₂, 3.4 OH and 3.4 NH per nm²; site 2; (*N)(*O)₂SiF; bond to *O (a back bond)", "note": "Its own record lists a doubt. In its adsorbed complex a proton is shared or has passed to a base.", "r²SCAN+rVV10": -0.48, "HSE06-D3(BJ)": -0.32, "rev-vdW-DF2": -0.38, "RPBE": 0.0}, {"member": "amorphous Si₃N₄ with 4.3 F and 4.3 NH per nm²; site 1; (*N)₃SiF; bond to *N (a back bond)", "note": "Its own record lists a doubt.", "r²SCAN+rVV10": -2.05, "HSE06-D3(BJ)": -1.9, "rev-vdW-DF2": -1.81, "RPBE": -1.57}, {"member": "amorphous Si₃N₄ with 4.3 F and 4.3 NH per nm²; site 2; (*N)₂(*NH)SiF; bond to *N (a back bond)", "note": "Its own record lists a doubt.", "r²SCAN+rVV10": -2.29, "HSE06-D3(BJ)": -2.17, "rev-vdW-DF2": -1.93, "RPBE": -1.71}, {"member": "amorphous Si₃N₄ with 4.3 F and 4.3 NH per nm²; site 2; (*N)₂(*NH)SiF; bond to *NH (a back bond)", "note": "Other bonds changed too, so its value isn't this step's. The bond may stay as a dative one, so this is an addition across it."}, {"member": "amorphous Si₃N₄ with 4.3 NH₂ and 4.3 NH per nm²; site 1; (*N)₃SiF; bond to *N (a back bond)", "note": "Its own record lists a doubt. It's to the lowest product found, which is at another bond or site than the path. The path's own is -0.40 eV in r²SCAN+rVV10.", "r²SCAN+rVV10": -2.08, "HSE06-D3(BJ)": -1.93, "rev-vdW-DF2": -1.84, "RPBE": -1.58}, {"member": "amorphous Si₃N₄ with 4.3 NH₂ and 4.3 NH per nm²; site 2; (*N)₂(*NH)SiF; bond to *N (a back bond)", "note": "Its own record lists a doubt. It's to the lowest product found, which is at another bond or site than the path. The path's own is -1.39 eV in r²SCAN+rVV10.", "r²SCAN+rVV10": -2.25, "HSE06-D3(BJ)": -2.11, "rev-vdW-DF2": -1.9, "RPBE": -1.71}, {"member": "amorphous Si₃N₄ with 4.3 NH₂ and 4.3 NH per nm²; site 2; (*N)₂(*NH)SiF; bond to *NH (a back bond)", "note": "Its own record lists a doubt. In its adsorbed complex a proton is shared or has passed to a base. Its path starts after some of the surface's atoms have changed their bonds, whose barrier wasn't calculated. It's to the lowest product found. The path's own is +1.15 eV in r²SCAN+rVV10. The lowest product also has N54–Si62 formed, which its energy includes. ", "r²SCAN+rVV10": 1.04, "HSE06-D3(BJ)": 1.23, "rev-vdW-DF2": 1.08, "RPBE": 1.63}, {"member": "amorphous Si₃N₄ with 4.3 NH₂ and 4.3 NH per nm²; site 3; (*N)₃SiF; bond to *N (a back bond)", "note": "Its own record lists a doubt.", "r²SCAN+rVV10": -1.23, "HSE06-D3(BJ)": -1.06, "rev-vdW-DF2": -1.03, "RPBE": -0.6}, {"member": "α-cristobalite SiO₂(101) with 4.9 F per nm²; site 1; (*O)₃SiF; bond to *O (a back bond)", "note": "Its own record lists a doubt.", "r²SCAN+rVV10": -0.41, "CCSD(T) on a cluster": -0.25, "HSE06-D3(BJ)": -0.26, "rev-vdW-DF2": -0.3, "RPBE": -0.03, "ωB97M-V on a cluster": -0.3}, {"member": "α-cristobalite SiO₂(101) with 4.9 NH₂ per nm²; site 1; (*O)₃SiF; bond to *O (a back bond)", "note": "Its own record lists a doubt. It's to the lowest product found, which is at another bond or site than the path. The path's own is -0.03 eV in r²SCAN+rVV10.", "r²SCAN+rVV10": -0.51, "HSE06-D3(BJ)": -0.37, "rev-vdW-DF2": -0.42, "RPBE": -0.11}, {"member": "α-quartz SiO₂(10-10) with 7.6 vicinal silanols per nm²; site 1; (*O)₃SiF; bond to *O (a back bond)", "note": "Its own record lists a doubt. In its adsorbed complex a proton is shared or has passed to a base. It's to the lowest product found, which is at another bond or site than the path. The path's own is +0.02 eV in r²SCAN+rVV10.", "r²SCAN+rVV10": -0.42, "HSE06-D3(BJ)": -0.27, "rev-vdW-DF2": -0.3, "RPBE": -0.09}, {"member": "β-Si₃N₄(0001) with 6.0 F and 6.0 NH per nm²; site 1; (*N)₂(*NH)SiF; bond to *N (a back bond)", "note": "Its own record lists a doubt. It's to the lowest product found, which is at another bond or site than the path. The path's own is +0.01 eV in r²SCAN+rVV10. ", "r²SCAN+rVV10": -0.34, "HSE06-D3(BJ)": -0.14, "rev-vdW-DF2": -0.18, "RPBE": 0.08}, {"member": "β-Si₃N₄(0001) with 6.0 F and 6.0 NH per nm²; site 1; (*N)₂(*NH)SiF; bond to *NH (a back bond)", "note": "Its own record lists a doubt. The bond may stay as a dative one, so this is an addition across it.", "r²SCAN+rVV10": 0.14, "CCSD(T) on a cluster": 0.34, "HSE06-D3(BJ)": 0.32, "rev-vdW-DF2": 0.23, "RPBE": 0.78, "ωB97M-V on a cluster": 0.28}, {"member": "β-Si₃N₄(0001) with 6.0 OH and 6.0 NH per nm²; site 1; (*N)₂(*NH)SiF; bond to *N (a back bond)", "note": "Its own record lists a doubt. In its adsorbed complex a proton is shared or has passed to a base. It's to the lowest product found, which is at another bond or site than the path. The path's own is -0.13 eV in r²SCAN+rVV10.", "r²SCAN+rVV10": -0.28, "HSE06-D3(BJ)": -0.1, "rev-vdW-DF2": -0.14, "RPBE": 0.12}, {"member": "β-Si₃N₄(10-10) with 4.5 NH₂ and 4.5 NH per nm²; site 1; (*N)₃SiF; bond to *N (a back bond)", "note": "It's to the lowest product found. The path's own is -0.41 eV in r²SCAN+rVV10.", "r²SCAN+rVV10": -0.69, "HSE06-D3(BJ)": -0.49, "rev-vdW-DF2": -0.61, "RPBE": -0.3}], "agreement": {"margin": 0.03, "all methods but RPBE and ωB97M-V on a cluster and CCSD(T) on a cluster": {"on_each_member's_sign": {"agree": 24, "disagree": 1, "too_close_to_tell": 1}, "on_each_pair's_order": {"agree": 313, "disagree": 1, "too_close_to_tell": 11}}, "all methods": {"on_each_member's_sign": {"agree": 19, "disagree": 4, "too_close_to_tell": 3}, "on_each_pair's_order": {"agree": 305, "disagree": 10, "too_close_to_tell": 10}}, "HSE06-D3(BJ) against r²SCAN+rVV10": {"on_each_member's_sign": {"agree": 24, "disagree": 1, "too_close_to_tell": 1}, "on_each_pair's_order": {"agree": 316, "disagree": 1, "too_close_to_tell": 8}, "mean_difference": 0.162, "mean_absolute_difference_as_percent_of_the_mean_size": 17.1, "mean_absolute_difference_in_changes_between_members_as_percent_of_their_mean_size": 4.8}, "rev-vdW-DF2 against r²SCAN+rVV10": {"on_each_member's_sign": {"agree": 24, "disagree": 0, "too_close_to_tell": 2}, "on_each_pair's_order": {"agree": 315, "disagree": 1, "too_close_to_tell": 9}, "mean_difference": 0.159, "mean_absolute_difference_as_percent_of_the_mean_size": 16.7, "mean_absolute_difference_in_changes_between_members_as_percent_of_their_mean_size": 10.0}, "RPBE against r²SCAN+rVV10": {"on_each_member's_sign": {"agree": 19, "disagree": 4, "too_close_to_tell": 3}, "on_each_pair's_order": {"agree": 307, "disagree": 9, "too_close_to_tell": 9}, "mean_difference": 0.473, "mean_absolute_difference_as_percent_of_the_mean_size": 49.8, "mean_absolute_difference_in_changes_between_members_as_percent_of_their_mean_size": 16.3}, "ωB97M-V on a cluster against r²SCAN+rVV10": {"on_each_member's_sign": {"agree": 6, "disagree": 0, "too_close_to_tell": 2}, "on_each_pair's_order": {"agree": 27, "disagree": 0, "too_close_to_tell": 1}, "mean_difference": 0.0562, "mean_absolute_difference_as_percent_of_the_mean_size": 16.5, "mean_absolute_difference_in_changes_between_members_as_percent_of_their_mean_size": 13.1}, "CCSD(T) on a cluster against r²SCAN+rVV10": {"on_each_member's_sign": {"agree": 4, "disagree": 0}, "on_each_pair's_order": {"agree": 5, "disagree": 0, "too_close_to_tell": 1}, "mean_difference": 0.13, "mean_absolute_difference_as_percent_of_the_mean_size": 26.3, "mean_absolute_difference_in_changes_between_members_as_percent_of_their_mean_size": 13.3}}}]}